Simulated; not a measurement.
{"material": "Au in Co at 550 K", "family": "solutes at the grain boundaries of liners, plugs and other chip metals", "design": {"metal": "Co", "solute": "Au", "kelvin": 550}, "subject": "A solute's segregation to high-angle grain boundaries of a metal", "method": "The DFT code: r²SCAN with PAW at 420 eV and Gaussian smearing of 0.2 eV, extrapolated to none, with spin where the host is Co, and a starting spin on solutes that may keep one. One solute lies in a crystal of 96 to 128 atoms, or at one of three high-angle boundaries in a periodic bicrystal of 80 to 112. The learned potential PET-OMat (or PET-MAD, for Ti, and for O and F in Co, Mo and W) picks up to four sites at each, and DFT relaxes them. The boundaries' widths, the harmonic vibrations and the thermal expansion come from such a potential. White and Coghlan's isotherm combines the sites. Each energy is corrected, from DFT's stress, for the strain that the cell would release if the grain could swell or the boundary widen. The boundary's stiffness is the potential's.", "check_against_measurements": {"summary": "No usable free energy of one solute was found measured in any of these metals, so the checks are on others. On fourteen pairs in Cu, Ni, Al, Pt and Nb, the change between two solutes was 0.28 eV off, against 0.46 for predicting no change, and on ten in Fe it was 0.55 against 0.35, mostly since P and S were 1.1 and 0.7 eV too strong, with nearly every large change in the right direction. The measured values were about 0.6 of ours, so the error grows with the strength. Four pairs in hcp metals were checked, which is too few for a verdict. Ca and Y in Mg (−0.37 and −0.25 eV) were near the −0.32 and −0.27 that we derived from single boundaries' profiles (Mouhib 2024, whose own value from the peak is about −0.16, and Robson 2016). Co and Cr in Zr were too strong by 1.2 and 0.5 eV, against tracer diffusion's −0.07 and 0 (Corvalán Moya 2007), and the cause is unchecked. In an as-grown Ru film, which needn't be at equilibrium, one impurity that segregates in our calculation wasn't enriched at the boundaries (Wang and co-workers). Nothing checks the deepest site or the added volume, and the clean boundaries' energies, which the reports print, failed a check against hot metals, by threefold in W and Mo.", "properties": {"free energy of segregation to the boundaries": {"bar": "unchecked", "least_change_taken_as_resolved": "0.7 eV"}}, "failed": {"a clean boundary's energy": "an error in a change of 0.60 in the logarithm, against a bar of 0.30 and 0.50 for predicting no change"}}, "limits": "Three ordered boundaries stand for a polycrystal's. The sites fill independently, so solutes neither attract nor repel one another, beyond their own images 5 to 10 Å away. Whether the solute would dissolve or precipitate isn't tested. A site is set aside if the boundary rebuilds around it and stays so without the solute. In the small cell one grain can slide about 1 Å towards a solute. Such sites are kept, and their number is rough. A solute with no preference comes out near −0.05 eV, since the sites that are counted can make several monolayers. The boundaries in Ti, hcp Co and Au include twins or other boundaries of low energy, since some that are more general rebuild in the potential. r²SCAN in the DFT code gives hcp Co a fault of −75 mJ/m², against a measured 27 (Korner 1983), and magnetises Pd, which is held nonmagnetic here. The causes are unchecked. A solute with spin starts from one state in each cell, and no lower one is sought. In test cells of non-magnetic metals, of which only Cu's had a grain boundary, other starts lowered none by more than 0.13 eV, except Co in Au (0.7 eV). At the twist boundaries of Ti and hcp Co, the k-mesh lacks some of the cell's symmetry along its long axis, which the DFT code may warn of. The effect wasn't measured.", "values": [{"property": "volume that one dissolved atom adds", "value": 6.983, "unit": "Å³"}, {"property": "free energy of segregation to the boundaries", "value": -0.791, "unit": "eV"}, {"property": "segregation energy at the deepest site that was calculated", "value": -1.236, "unit": "eV"}], "free_energy_of_segregation_eV_by_kelvin": {"400": -0.808, "500": -0.796, "600": -0.785, "700": -0.771, "800": -0.757, "900": -0.742}, "report": "Co is fcc here, with a = 3.514 Å and a bulk modulus of 210 GPa, and is ferromagnetic, with 1.95 µB an atom.\nIn the grain, Au (in place of one Co, 12 neighbours at 2.56 Å and the next at 3.52) changes the volume by +6.98 Å³, or +64% of one Co atom's. The learned potential PET-OMat relaxed that cell, and r²SCAN relaxed it further.\nThe energy to move one Au from the grain to each site, without vibrations, so that a negative one attracts it. The learned potential PET-OMat picked and first relaxed these sites, and r²SCAN in the DFT code relaxed them further wherever its forces asked for that. A site's number names a place in that clean boundary, and is the same for every solute in this metal. Its count can take in other sites that are nearly alike.\n  Σ5(210) tilt, clean 1.48 J/m² at 0 K:\n    -1.13 eV, counted as 7.2 sites/nm² (in place of one Co, 0.0 Å from site 3, 12 neighbours at 2.63–2.66 Å and the next at 3.51)\n    -0.68 eV, counted as 14.5 sites/nm² (in place of one Co, 0.2 Å from site 2, 12 neighbours at 2.53–3.03 Å and the next at 3.31)\n  Σ5(310) tilt, clean 1.42 J/m² at 0 K:\n    -1.24 eV, counted as 5.1 sites/nm² (in place of one Co, 0.0 Å from site 2, 14 neighbours at 2.61–2.80 Å and the next at 3.53)\n  Σ5(100) twist, clean 1.22 J/m² at 0 K:\n    -0.86 eV, counted as 6.5 sites/nm² (in place of one Co, with the grains slid, 12 neighbours at 2.60–2.64 Å and the next at 3.44)\nTo the three boundaries together, at 550 K and a quarter of a monolayer, the free energy of segregation is -0.79 eV. It would be -0.86 without the vibrations and thermal expansion, which are the learned potential's, on the structures that it relaxed.", "cells": [{"cell": "clean grain", "dft_version": "0.2.0", "k_mesh": [6, 6, 6], "energy_eV": -554207.6411889852, "stress_GPa": [[0.1289, 0.0, -0.0], [0.0, 0.1289, 0.0], [-0.0, 0.0, 0.1289]], "total_site_moment_bohr_magnetons": 210.28, "start_made_by": "the ideal lattice", "start_angstrom": {"symbols": ["Co", "Co", "Co", "Co", "Co", "Co", "Co", "Co", "Co", "Co", "Co", "Co", "Co", "Co", "Co", "Co", "Co", "Co", "Co", "Co", "Co", "Co", "Co", "Co", "Co", "Co", "Co", "Co", "Co", "Co", "Co", "Co", "Co", "Co", "Co", "Co", "Co", "Co", "Co", "Co", "Co", "Co", "Co", "Co", "Co", "Co", "Co", "Co", "Co", "Co", "Co", "Co", "Co", "Co", "Co", "Co", "Co", "Co", "Co", "Co", "Co", "Co", "Co", "Co", "Co", "Co", "Co", "Co", "Co", "Co", "Co", "Co", "Co", "Co", "Co", "Co", "Co", "Co", "Co", "Co", "Co", "Co", "Co", "Co", "Co", "Co", "Co", "Co", "Co", "Co", "Co", "Co", "Co", "Co", "Co", "Co", "Co", "Co", "Co", "Co", "Co", "Co", "Co", "Co", "Co", "Co", "Co", "Co"], "cell": [[10.5414, 0.0, 0.0], [0.0, 10.5414, 0.0], [0.0, 0.0, 10.5414]], "positions": [[0.0, 0.0, 0.0], [0.0, 1.7569, 1.7569], [1.7569, 0.0, 1.7569], [1.7569, 1.7569, 0.0], [0.0, 0.0, 3.5138], [0.0, 1.7569, 5.2707], [1.7569, 0.0, 5.2707], [1.7569, 1.7569, 3.5138], [0.0, 0.0, 7.0276], [0.0, 1.7569, 8.7845], [1.7569, 0.0, 8.7845], [1.7569, 1.7569, 7.0276], [0.0, 3.5138, 0.0], [0.0, 5.2707, 1.7569], [1.7569, 3.5138, 1.7569], [1.7569, 5.2707, 0.0], [0.0, 3.5138, 3.5138], [0.0, 5.2707, 5.2707], [1.7569, 3.5138, 5.2707], [1.7569, 5.2707, 3.5138], [0.0, 3.5138, 7.0276], [0.0, 5.2707, 8.7845], [1.7569, 3.5138, 8.7845], [1.7569, 5.2707, 7.0276], [0.0, 7.0276, 0.0], [0.0, 8.7845, 1.7569], [1.7569, 7.0276, 1.7569], [1.7569, 8.7845, 0.0], [0.0, 7.0276, 3.5138], [0.0, 8.7845, 5.2707], [1.7569, 7.0276, 5.2707], [1.7569, 8.7845, 3.5138], [0.0, 7.0276, 7.0276], [0.0, 8.7845, 8.7845], [1.7569, 7.0276, 8.7845], [1.7569, 8.7845, 7.0276], [3.5138, 0.0, 0.0], [3.5138, 1.7569, 1.7569], [5.2707, 0.0, 1.7569], [5.2707, 1.7569, 0.0], [3.5138, 0.0, 3.5138], [3.5138, 1.7569, 5.2707], [5.2707, 0.0, 5.2707], [5.2707, 1.7569, 3.5138], [3.5138, 0.0, 7.0276], [3.5138, 1.7569, 8.7845], [5.2707, 0.0, 8.7845], [5.2707, 1.7569, 7.0276], [3.5138, 3.5138, 0.0], [3.5138, 5.2707, 1.7569], [5.2707, 3.5138, 1.7569], [5.2707, 5.2707, 0.0], [3.5138, 3.5138, 3.5138], [3.5138, 5.2707, 5.2707], [5.2707, 3.5138, 5.2707], [5.2707, 5.2707, 3.5138], [3.5138, 3.5138, 7.0276], [3.5138, 5.2707, 8.7845], [5.2707, 3.5138, 8.7845], [5.2707, 5.2707, 7.0276], [3.5138, 7.0276, 0.0], [3.5138, 8.7845, 1.7569], [5.2707, 7.0276, 1.7569], [5.2707, 8.7845, 0.0], [3.5138, 7.0276, 3.5138], [3.5138, 8.7845, 5.2707], [5.2707, 7.0276, 5.2707], [5.2707, 8.7845, 3.5138], [3.5138, 7.0276, 7.0276], [3.5138, 8.7845, 8.7845], [5.2707, 7.0276, 8.7845], [5.2707, 8.7845, 7.0276], [7.0276, 0.0, 0.0], [7.0276, 1.7569, 1.7569], [8.7845, 0.0, 1.7569], [8.7845, 1.7569, 0.0], [7.0276, 0.0, 3.5138], [7.0276, 1.7569, 5.2707], [8.7845, 0.0, 5.2707], [8.7845, 1.7569, 3.5138], [7.0276, 0.0, 7.0276], [7.0276, 1.7569, 8.7845], [8.7845, 0.0, 8.7845], [8.7845, 1.7569, 7.0276], [7.0276, 3.5138, 0.0], [7.0276, 5.2707, 1.7569], [8.7845, 3.5138, 1.7569], [8.7845, 5.2707, 0.0], [7.0276, 3.5138, 3.5138], [7.0276, 5.2707, 5.2707], [8.7845, 3.5138, 5.2707], [8.7845, 5.2707, 3.5138], [7.0276, 3.5138, 7.0276], [7.0276, 5.2707, 8.7845], [8.7845, 3.5138, 8.7845], [8.7845, 5.2707, 7.0276], [7.0276, 7.0276, 0.0], [7.0276, 8.7845, 1.7569], [8.7845, 7.0276, 1.7569], [8.7845, 8.7845, 0.0], [7.0276, 7.0276, 3.5138], [7.0276, 8.7845, 5.2707], [8.7845, 7.0276, 5.2707], [8.7845, 8.7845, 3.5138], [7.0276, 7.0276, 7.0276], [7.0276, 8.7845, 8.7845], [8.7845, 7.0276, 8.7845], [8.7845, 8.7845, 7.0276]]}, "relaxed_by_dft_angstrom": {"symbols": ["Co", "Co", "Co", "Co", "Co", "Co", "Co", "Co", "Co", "Co", "Co", "Co", "Co", "Co", "Co", "Co", "Co", "Co", "Co", "Co", "Co", "Co", "Co", "Co", "Co", "Co", "Co", "Co", "Co", "Co", "Co", "Co", "Co", "Co", "Co", "Co", "Co", "Co", "Co", "Co", "Co", "Co", "Co", "Co", "Co", "Co", "Co", "Co", "Co", "Co", "Co", "Co", "Co", "Co", "Co", "Co", "Co", "Co", "Co", "Co", "Co", "Co", "Co", "Co", "Co", "Co", "Co", "Co", "Co", "Co", "Co", "Co", "Co", "Co", "Co", "Co", "Co", "Co", "Co", "Co", "Co", "Co", "Co", "Co", "Co", "Co", "Co", "Co", "Co", "Co", "Co", "Co", "Co", "Co", "Co", "Co", "Co", "Co", "Co", "Co", "Co", "Co", "Co", "Co", "Co", "Co", "Co", "Co"], "cell": [[10.5414, 0.0, 0.0], [0.0, 10.5414, 0.0], [0.0, 0.0, 10.5414]], "positions": [[0.0, 0.0, 0.0], [0.0, 1.7569, 1.7569], [1.7569, 0.0, 1.7569], [1.7569, 1.7569, 0.0], [0.0, 0.0, 3.5138], [0.0, 1.7569, 5.2707], [1.7569, 0.0, 5.2707], [1.7569, 1.7569, 3.5138], [0.0, 0.0, 7.0276], [0.0, 1.7569, 8.7845], [1.7569, 0.0, 8.7845], [1.7569, 1.7569, 7.0276], [0.0, 3.5138, 0.0], [0.0, 5.2707, 1.7569], [1.7569, 3.5138, 1.7569], [1.7569, 5.2707, 0.0], [0.0, 3.5138, 3.5138], [0.0, 5.2707, 5.2707], [1.7569, 3.5138, 5.2707], [1.7569, 5.2707, 3.5138], [0.0, 3.5138, 7.0276], [0.0, 5.2707, 8.7845], [1.7569, 3.5138, 8.7845], [1.7569, 5.2707, 7.0276], [0.0, 7.0276, 0.0], [0.0, 8.7845, 1.7569], [1.7569, 7.0276, 1.7569], [1.7569, 8.7845, 0.0], [0.0, 7.0276, 3.5138], [0.0, 8.7845, 5.2707], [1.7569, 7.0276, 5.2707], [1.7569, 8.7845, 3.5138], [0.0, 7.0276, 7.0276], [0.0, 8.7845, 8.7845], [1.7569, 7.0276, 8.7845], [1.7569, 8.7845, 7.0276], [3.5138, 0.0, 0.0], [3.5138, 1.7569, 1.7569], [5.2707, 0.0, 1.7569], [5.2707, 1.7569, 0.0], [3.5138, 0.0, 3.5138], [3.5138, 1.7569, 5.2707], [5.2707, 0.0, 5.2707], [5.2707, 1.7569, 3.5138], [3.5138, 0.0, 7.0276], [3.5138, 1.7569, 8.7845], [5.2707, 0.0, 8.7845], [5.2707, 1.7569, 7.0276], [3.5138, 3.5138, 0.0], [3.5138, 5.2707, 1.7569], [5.2707, 3.5138, 1.7569], [5.2707, 5.2707, 0.0], [3.5138, 3.5138, 3.5138], [3.5138, 5.2707, 5.2707], [5.2707, 3.5138, 5.2707], [5.2707, 5.2707, 3.5138], [3.5138, 3.5138, 7.0276], [3.5138, 5.2707, 8.7845], [5.2707, 3.5138, 8.7845], [5.2707, 5.2707, 7.0276], [3.5138, 7.0276, 0.0], [3.5138, 8.7845, 1.7569], [5.2707, 7.0276, 1.7569], [5.2707, 8.7845, 0.0], [3.5138, 7.0276, 3.5138], [3.5138, 8.7845, 5.2707], [5.2707, 7.0276, 5.2707], [5.2707, 8.7845, 3.5138], [3.5138, 7.0276, 7.0276], [3.5138, 8.7845, 8.7845], [5.2707, 7.0276, 8.7845], [5.2707, 8.7845, 7.0276], [7.0276, 0.0, 0.0], [7.0276, 1.7569, 1.7569], [8.7845, 0.0, 1.7569], [8.7845, 1.7569, 0.0], [7.0276, 0.0, 3.5138], [7.0276, 1.7569, 5.2707], [8.7845, 0.0, 5.2707], [8.7845, 1.7569, 3.5138], [7.0276, 0.0, 7.0276], [7.0276, 1.7569, 8.7845], [8.7845, 0.0, 8.7845], [8.7845, 1.7569, 7.0276], [7.0276, 3.5138, 0.0], [7.0276, 5.2707, 1.7569], [8.7845, 3.5138, 1.7569], [8.7845, 5.2707, 0.0], [7.0276, 3.5138, 3.5138], [7.0276, 5.2707, 5.2707], [8.7845, 3.5138, 5.2707], [8.7845, 5.2707, 3.5138], [7.0276, 3.5138, 7.0276], [7.0276, 5.2707, 8.7845], [8.7845, 3.5138, 8.7845], [8.7845, 5.2707, 7.0276], [7.0276, 7.0276, 0.0], [7.0276, 8.7845, 1.7569], [8.7845, 7.0276, 1.7569], [8.7845, 8.7845, 0.0], [7.0276, 7.0276, 3.5138], [7.0276, 8.7845, 5.2707], [8.7845, 7.0276, 5.2707], [8.7845, 8.7845, 3.5138], [7.0276, 7.0276, 7.0276], [7.0276, 8.7845, 8.7845], [8.7845, 7.0276, 8.7845], [8.7845, 8.7845, 7.0276]]}}, {"cell": "grain with one Au", "site": "in place of one Co, 12 neighbours at 2.56 Å and the next at 3.52", "energy_from_the_grain_eV": 0.0, "dft_version": "0.2.0", "k_mesh": [6, 6, 6], "energy_eV": -562238.4340899825, "stress_GPa": [[-1.1224, 0.0, -0.0], [0.0, -1.1224, -0.0], [-0.0, -0.0, -1.1224]], "total_site_moment_bohr_magnetons": 208.27, "start_made_by": "relaxation in the learned potential PET-OMat", "start_angstrom": {"symbols": ["Au", "Co", "Co", "Co", "Co", "Co", "Co", "Co", "Co", "Co", "Co", "Co", "Co", "Co", "Co", "Co", "Co", "Co", "Co", "Co", "Co", "Co", "Co", "Co", "Co", "Co", "Co", "Co", "Co", "Co", "Co", "Co", "Co", "Co", "Co", "Co", "Co", "Co", "Co", "Co", "Co", "Co", "Co", "Co", "Co", "Co", "Co", "Co", "Co", "Co", "Co", "Co", "Co", "Co", "Co", "Co", "Co", "Co", "Co", "Co", "Co", "Co", "Co", "Co", "Co", "Co", "Co", "Co", "Co", "Co", "Co", "Co", "Co", "Co", "Co", "Co", "Co", "Co", "Co", "Co", "Co", "Co", "Co", "Co", "Co", "Co", "Co", "Co", "Co", "Co", "Co", "Co", "Co", "Co", "Co", "Co", "Co", "Co", "Co", "Co", "Co", "Co", "Co", "Co", "Co", "Co", "Co", "Co"], "cell": [[10.5414, 0.0, 0.0], [0.0, 10.5414, 0.0], [0.0, 0.0, 10.5414]], "positions": [[0.001141, 0.002503, 0.005775], [0.001141, 1.82372, 1.826992], [1.822358, 0.002503, 1.826992], [1.822358, 1.82372, 0.005775], [0.001141, 0.002503, 3.518149], [0.001141, 1.759356, 5.276475], [1.757994, 0.002503, 5.276475], [1.766001, 1.767363, 3.530635], [0.001141, 0.002503, 7.034801], [0.001141, 1.82372, 8.725958], [1.822358, 0.002503, 8.725958], [1.766001, 1.767363, 7.022315], [0.001141, 3.514877, 0.005775], [0.001141, 5.273203, 1.762628], [1.766001, 3.527363, 1.770635], [1.757994, 5.273203, 0.005775], [0.001141, 3.528472, 3.531744], [0.001141, 5.273203, 5.276475], [1.762154, 3.52224, 5.276475], [1.762154, 5.273203, 3.525512], [0.001141, 3.528472, 7.021206], [0.001141, 5.273203, 8.790322], [1.766001, 3.527363, 8.782315], [1.762154, 5.273203, 7.027439], [0.001141, 7.03153, 0.005775], [0.001141, 8.722686, 1.826992], [1.766001, 7.019043, 1.770635], [1.822358, 8.722686, 0.005775], [0.001141, 7.017934, 3.531744], [0.001141, 8.787051, 5.276475], [1.762154, 7.024167, 5.276475], [1.766001, 8.779044, 3.530635], [0.001141, 7.017934, 7.021206], [0.001141, 8.722686, 8.725958], [1.766001, 7.019043, 8.782315], [1.766001, 8.779044, 7.022315], [3.513515, 0.002503, 0.005775], [3.526001, 1.767363, 1.770635], [5.271841, 0.002503, 1.762628], [5.271841, 1.759356, 0.005775], [3.52711, 0.002503, 3.531744], [3.520878, 1.763516, 5.276475], [5.271841, 0.002503, 5.276475], [5.271841, 1.763516, 3.525512], [3.52711, 0.002503, 7.021206], [3.526001, 1.767363, 8.782315], [5.271841, 0.002503, 8.790322], [5.271841, 1.763516, 7.027439], [3.52711, 3.528472, 0.005775], [3.520878, 5.273203, 1.766788], [5.271841, 3.52224, 1.766788], [5.271841, 5.273203, 0.005775], [3.519311, 3.520673, 3.523945], [3.517625, 5.273203, 5.276475], [5.271841, 3.518987, 5.276475], [5.271841, 5.273203, 3.522259], [3.519311, 3.520673, 7.029005], [3.520878, 5.273203, 8.786162], [5.271841, 3.52224, 8.786162], [5.271841, 5.273203, 7.030692], [3.52711, 7.017934, 0.005775], [3.526001, 8.779044, 1.770635], [5.271841, 7.024167, 1.766788], [5.271841, 8.787051, 0.005775], [3.519311, 7.025733, 3.523945], [3.520878, 8.78289, 5.276475], [5.271841, 7.02742, 5.276475], [5.271841, 8.78289, 3.525512], [3.519311, 7.025733, 7.029005], [3.526001, 8.779044, 8.782315], [5.271841, 7.024167, 8.786162], [5.271841, 8.78289, 7.027439], [7.030168, 0.002503, 0.005775], [7.017682, 1.767363, 1.770635], [8.721324, 0.002503, 1.826992], [8.721324, 1.82372, 0.005775], [7.016573, 0.002503, 3.531744], [7.022805, 1.763516, 5.276475], [8.785689, 0.002503, 5.276475], [8.777682, 1.767363, 3.530635], [7.016573, 0.002503, 7.021206], [7.017682, 1.767363, 8.782315], [8.721324, 0.002503, 8.725958], [8.777682, 1.767363, 7.022315], [7.016573, 3.528472, 0.005775], [7.022805, 5.273203, 1.766788], [8.777682, 3.527363, 1.770635], [8.785689, 5.273203, 0.005775], [7.024372, 3.520673, 3.523945], [7.026058, 5.273203, 5.276475], [8.781528, 3.52224, 5.276475], [8.781528, 5.273203, 3.525512], [7.024372, 3.520673, 7.029005], [7.022805, 5.273203, 8.786162], [8.777682, 3.527363, 8.782315], [8.781528, 5.273203, 7.027439], [7.016573, 7.017934, 0.005775], [7.017682, 8.779044, 1.770635], [8.777682, 7.019043, 1.770635], [8.721324, 8.722686, 0.005775], [7.024372, 7.025733, 3.523945], [7.022805, 8.78289, 5.276475], [8.781528, 7.024167, 5.276475], [8.777682, 8.779044, 3.530635], [7.024372, 7.025733, 7.029005], [7.017682, 8.779044, 8.782315], [8.777682, 7.019043, 8.782315], [8.777682, 8.779044, 7.022315]]}, "relaxed_by_dft_angstrom": {"symbols": ["Au", "Co", "Co", "Co", "Co", "Co", "Co", "Co", "Co", "Co", "Co", "Co", "Co", "Co", "Co", "Co", "Co", "Co", "Co", "Co", "Co", "Co", "Co", "Co", "Co", "Co", "Co", "Co", "Co", "Co", "Co", "Co", "Co", "Co", "Co", "Co", "Co", "Co", "Co", "Co", "Co", "Co", "Co", "Co", "Co", "Co", "Co", "Co", "Co", "Co", "Co", "Co", "Co", "Co", "Co", "Co", "Co", "Co", "Co", "Co", "Co", "Co", "Co", "Co", "Co", "Co", "Co", "Co", "Co", "Co", "Co", "Co", "Co", "Co", "Co", "Co", "Co", "Co", "Co", "Co", "Co", "Co", "Co", "Co", "Co", "Co", "Co", "Co", "Co", "Co", "Co", "Co", "Co", "Co", "Co", "Co", "Co", "Co", "Co", "Co", "Co", "Co", "Co", "Co", "Co", "Co", "Co", "Co"], "cell": [[10.5414, 0.0, 0.0], [0.0, 10.5414, 0.0], [0.0, 0.0, 10.5414]], "positions": [[0.001141, 0.002503, 0.005775], [0.001141, 1.812725, 1.815997], [1.811363, 0.002503, 1.815997], [1.811363, 1.812725, 0.005775], [0.001141, 0.002503, 3.521045], [0.001141, 1.760996, 5.276475], [1.759634, 0.002503, 5.276475], [1.76755, 1.768912, 3.530826], [0.001141, 0.002503, 7.031905], [0.001141, 1.812725, 8.736953], [1.811363, 0.002503, 8.736953], [1.76755, 1.768912, 7.022124], [0.001141, 3.517773, 0.005775], [0.001141, 5.273203, 1.764267], [1.76755, 3.527554, 1.772184], [1.759634, 5.273203, 0.005775], [0.001141, 3.527249, 3.530521], [0.001141, 5.273203, 5.276475], [1.7621, 3.520978, 5.276475], [1.7621, 5.273203, 3.52425], [0.001141, 3.527249, 7.022429], [0.001141, 5.273203, 8.788683], [1.76755, 3.527554, 8.780766], [1.7621, 5.273203, 7.0287], [0.001141, 7.028633, 0.005775], [0.001141, 8.733681, 1.815997], [1.76755, 7.018852, 1.772184], [1.811363, 8.733681, 0.005775], [0.001141, 7.019157, 3.530521], [0.001141, 8.785411, 5.276475], [1.7621, 7.025428, 5.276475], [1.76755, 8.777494, 3.530826], [0.001141, 7.019157, 7.022429], [0.001141, 8.733681, 8.736953], [1.76755, 7.018852, 8.780766], [1.76755, 8.777494, 7.022124], [3.516411, 0.002503, 0.005775], [3.526192, 1.768912, 1.772184], [5.271841, 0.002503, 1.764267], [5.271841, 1.760996, 0.005775], [3.525887, 0.002503, 3.530521], [3.519616, 1.763462, 5.276475], [5.271841, 0.002503, 5.276475], [5.271841, 1.763462, 3.52425], [3.525887, 0.002503, 7.022429], [3.526192, 1.768912, 8.780766], [5.271841, 0.002503, 8.788683], [5.271841, 1.763462, 7.0287], [3.525887, 3.527249, 0.005775], [3.519616, 5.273203, 1.766734], [5.271841, 3.520978, 1.766734], [5.271841, 5.273203, 0.005775], [3.51909, 3.520452, 3.523724], [3.51887, 5.273203, 5.276475], [5.271841, 3.520231, 5.276475], [5.271841, 5.273203, 3.523503], [3.51909, 3.520452, 7.029226], [3.519616, 5.273203, 8.786216], [5.271841, 3.520978, 8.786216], [5.271841, 5.273203, 7.029447], [3.525887, 7.019157, 0.005775], [3.526192, 8.777494, 1.772184], [5.271841, 7.025428, 1.766734], [5.271841, 8.785411, 0.005775], [3.51909, 7.025954, 3.523724], [3.519616, 8.782944, 5.276475], [5.271841, 7.026175, 5.276475], [5.271841, 8.782944, 3.52425], [3.51909, 7.025954, 7.029226], [3.526192, 8.777494, 8.780766], [5.271841, 7.025428, 8.786216], [5.271841, 8.782944, 7.0287], [7.027271, 0.002503, 0.005775], [7.01749, 1.768912, 1.772184], [8.732319, 0.002503, 1.815997], [8.732319, 1.812725, 0.005775], [7.017795, 0.002503, 3.530521], [7.024067, 1.763462, 5.276475], [8.784049, 0.002503, 5.276475], [8.776132, 1.768912, 3.530826], [7.017795, 0.002503, 7.022429], [7.01749, 1.768912, 8.780766], [8.732319, 0.002503, 8.736953], [8.776132, 1.768912, 7.022124], [7.017795, 3.527249, 0.005775], [7.024067, 5.273203, 1.766734], [8.776132, 3.527554, 1.772184], [8.784049, 5.273203, 0.005775], [7.024592, 3.520452, 3.523724], [7.024813, 5.273203, 5.276475], [8.781582, 3.520978, 5.276475], [8.781582, 5.273203, 3.52425], [7.024592, 3.520452, 7.029226], [7.024067, 5.273203, 8.786216], [8.776132, 3.527554, 8.780766], [8.781582, 5.273203, 7.0287], [7.017795, 7.019157, 0.005775], [7.01749, 8.777494, 1.772184], [8.776132, 7.018852, 1.772184], [8.732319, 8.733681, 0.005775], [7.024592, 7.025954, 3.523724], [7.024067, 8.782944, 5.276475], [8.781582, 7.025428, 5.276475], [8.776132, 8.777494, 3.530826], [7.024592, 7.025954, 7.029226], [7.01749, 8.777494, 8.780766], [8.776132, 7.018852, 8.780766], [8.776132, 8.777494, 7.022124]]}}, {"cell": "clean Σ5(210) tilt boundary", "dft_version": "0.2.0", "k_mesh": [5, 4, 2], "energy_eV": -451566.4246210194, "stress_GPa": [[1.6314, -0.0106, 0.0351], [-0.0106, 3.216, 0.0229], [0.0351, 0.0229, 0.1059]], "total_site_moment_bohr_magnetons": 171.86, "start_made_by": "relaxation in the learned potential PET-OMat", "start_angstrom": {"symbols": ["Co", "Co", "Co", "Co", "Co", "Co", "Co", "Co", "Co", "Co", "Co", "Co", "Co", "Co", "Co", "Co", "Co", "Co", "Co", "Co", "Co", "Co", "Co", "Co", "Co", "Co", "Co", "Co", "Co", "Co", "Co", "Co", "Co", "Co", "Co", "Co", "Co", "Co", "Co", "Co", "Co", "Co", "Co", "Co", "Co", "Co", "Co", "Co", "Co", "Co", "Co", "Co", "Co", "Co", "Co", "Co", "Co", "Co", "Co", "Co", "Co", "Co", "Co", "Co", "Co", "Co", "Co", "Co", "Co", "Co", "Co", "Co", "Co", "Co", "Co", "Co", "Co", "Co", "Co", "Co", "Co", "Co", "Co", "Co", "Co", "Co", "Co", "Co"], "cell": [[7.0276, 0.0, 0.0], [0.0, 7.857096, -0.0], [-1.7569, -0.78571, 17.805987]], "positions": [[1.753147, 3.133728, 14.070207], [3.510207, 4.693011, 14.590036], [1.753363, 6.259583, 15.442981], [1.753302, 3.944539, 16.295298], [3.510115, 5.486709, 17.005949], [5.267083, -0.78548, 17.817278], [1.753352, 1.585137, 0.82262], [3.510165, 3.127307, 1.533271], [3.510104, 0.812263, 2.385587], [1.75326, 2.378835, 3.238532], [3.510319, 3.938118, 3.758361], [1.752694, 5.520577, 12.975297], [1.753119, 3.137698, 11.877654], [3.509909, 4.696283, 11.354159], [3.509965, 2.325697, 10.513047], [1.753144, 3.947771, 9.649158], [1.753283, 1.571649, 8.914284], [3.510322, 3.124075, 8.17941], [1.753502, 4.74615, 7.315522], [1.753558, 2.375563, 6.474409], [3.510348, 3.934149, 5.950914], [3.510773, 1.551269, 4.853271], [3.510047, 7.062276, 14.070207], [5.267107, 0.764463, 14.590036], [3.510263, 2.331036, 15.442981], [3.510202, 0.015991, 16.295298], [5.267015, 1.558161, 17.005949], [-0.003617, 3.143068, 17.817278], [3.510252, 5.513685, 0.82262], [5.267065, 7.055855, 1.533271], [5.267004, 4.740811, 2.385587], [3.51016, 6.307383, 3.238532], [5.267219, 0.00957, 3.758361], [3.509594, 1.59203, 12.975297], [3.510019, 7.066245, 11.877654], [5.266809, 0.767735, 11.354159], [5.266865, 6.254244, 10.513047], [3.510044, 0.019223, 9.649158], [3.510183, 5.500197, 8.914284], [5.267222, 7.052623, 8.17941], [3.510402, 0.817602, 7.315522], [3.510458, 6.304111, 6.474409], [5.267248, 0.005601, 5.950914], [5.267673, 5.479817, 4.853271], [5.266947, 3.133728, 14.070207], [-0.003593, 4.693011, 14.590036], [5.267163, 6.259583, 15.442981], [5.267102, 3.944539, 16.295298], [-0.003685, 5.486709, 17.005949], [1.753283, -0.78548, 17.817278], [5.267152, 1.585137, 0.82262], [-0.003635, 3.127307, 1.533271], [-0.003696, 0.812263, 2.385587], [5.26706, 2.378835, 3.238532], [-0.003481, 3.938118, 3.758361], [5.266494, 5.520577, 12.975297], [5.266919, 3.137698, 11.877654], [-0.003891, 4.696283, 11.354159], [-0.003835, 2.325697, 10.513047], [5.266944, 3.947771, 9.649158], [5.267083, 1.571649, 8.914284], [-0.003478, 3.124075, 8.17941], [5.267302, 4.74615, 7.315522], [5.267358, 2.375563, 6.474409], [-0.003452, 3.934149, 5.950914], [-0.003027, 1.551269, 4.853271], [-0.003753, 7.062276, 14.070207], [1.753307, 0.764463, 14.590036], [-0.003537, 2.331036, 15.442981], [-0.003598, 0.015991, 16.295298], [1.753215, 1.558161, 17.005949], [3.510183, 3.143068, 17.817278], [-0.003548, 5.513685, 0.82262], [1.753265, 7.055855, 1.533271], [1.753204, 4.740811, 2.385587], [-0.00364, 6.307383, 3.238532], [1.753419, 0.00957, 3.758361], [-0.004206, 1.59203, 12.975297], [-0.003781, 7.066245, 11.877654], [1.753009, 0.767735, 11.354159], [1.753065, 6.254244, 10.513047], [-0.003756, 0.019223, 9.649158], [-0.003617, 5.500197, 8.914284], [1.753422, 7.052623, 8.17941], [-0.003398, 0.817602, 7.315522], [-0.003342, 6.304111, 6.474409], [1.753448, 0.005601, 5.950914], [1.753873, 5.479817, 4.853271]]}, "relaxed_by_dft_angstrom": {"symbols": ["Co", "Co", "Co", "Co", "Co", "Co", "Co", "Co", "Co", "Co", "Co", "Co", "Co", "Co", "Co", "Co", "Co", "Co", "Co", "Co", "Co", "Co", "Co", "Co", "Co", "Co", "Co", "Co", "Co", "Co", "Co", "Co", "Co", "Co", "Co", "Co", "Co", "Co", "Co", "Co", "Co", "Co", "Co", "Co", "Co", "Co", "Co", "Co", "Co", "Co", "Co", "Co", "Co", "Co", "Co", "Co", "Co", "Co", "Co", "Co", "Co", "Co", "Co", "Co", "Co", "Co", "Co", "Co", "Co", "Co", "Co", "Co", "Co", "Co", "Co", "Co", "Co", "Co", "Co", "Co", "Co", "Co", "Co", "Co", "Co", "Co", "Co", "Co"], "cell": [[7.0276, 0.0, 0.0], [0.0, 7.857096, 0.0], [-1.7569, -0.78571, 17.805987]], "positions": [[1.753403, 3.126752, 14.063715], [3.510309, 4.68473, 14.605615], [1.753304, 6.254845, 15.459917], [1.75337, 3.94184, 16.287407], [3.510266, 5.491234, 17.007361], [5.267083, -0.78548, 17.817278], [1.753201, 1.580612, 0.821207], [3.510097, 3.130007, 1.541161], [3.510163, 0.817001, 2.368651], [1.753158, 2.387116, 3.222953], [3.510063, 3.945094, 3.764853], [1.753025, 5.52484, 12.976732], [1.752983, 3.131037, 11.879602], [3.509924, 4.687573, 11.351225], [3.509956, 2.321942, 10.498071], [1.753191, 3.946679, 9.653115], [1.753283, 1.571649, 8.914284], [3.510276, 3.125167, 8.175454], [1.753511, 4.749904, 7.330497], [1.753543, 2.384273, 6.477343], [3.510484, 3.940809, 5.948966], [3.510442, 1.547006, 4.851836], [3.510303, 7.0553, 14.063715], [5.267209, 0.756182, 14.605615], [3.510204, 2.326297, 15.459917], [3.51027, 0.013292, 16.287407], [5.267166, 1.562686, 17.007361], [-0.003617, 3.143068, 17.817278], [3.510101, 5.50916, 0.821207], [5.266997, 7.058555, 1.541161], [5.267063, 4.745549, 2.368651], [3.510058, 6.315664, 3.222953], [5.266963, 0.016546, 3.764853], [3.509925, 1.596292, 12.976732], [3.509883, 7.059585, 11.879602], [5.266824, 0.759025, 11.351225], [5.266856, 6.25049, 10.498071], [3.510091, 0.018131, 9.653115], [3.510183, 5.500197, 8.914284], [5.267176, 7.053715, 8.175454], [3.510411, 0.821356, 7.330497], [3.510443, 6.312821, 6.477343], [5.267384, 0.012261, 5.948966], [5.267342, 5.475554, 4.851836], [5.267203, 3.126752, 14.063715], [-0.003491, 4.68473, 14.605615], [5.267104, 6.254845, 15.459917], [5.26717, 3.94184, 16.287407], [-0.003534, 5.491234, 17.007361], [1.753283, -0.78548, 17.817278], [5.267001, 1.580612, 0.821207], [-0.003703, 3.130007, 1.541161], [-0.003637, 0.817001, 2.368651], [5.266958, 2.387116, 3.222953], [-0.003737, 3.945094, 3.764853], [5.266825, 5.52484, 12.976732], [5.266783, 3.131037, 11.879602], [-0.003876, 4.687573, 11.351225], [-0.003844, 2.321942, 10.498071], [5.266991, 3.946679, 9.653115], [5.267083, 1.571649, 8.914284], [-0.003524, 3.125167, 8.175454], [5.267311, 4.749904, 7.330497], [5.267343, 2.384273, 6.477343], [-0.003316, 3.940809, 5.948966], [-0.003358, 1.547006, 4.851836], [-0.003497, 7.0553, 14.063715], [1.753409, 0.756182, 14.605615], [-0.003596, 2.326297, 15.459917], [-0.00353, 0.013292, 16.287407], [1.753366, 1.562686, 17.007361], [3.510183, 3.143068, 17.817278], [-0.003699, 5.50916, 0.821207], [1.753197, 7.058555, 1.541161], [1.753263, 4.745549, 2.368651], [-0.003742, 6.315664, 3.222953], [1.753163, 0.016546, 3.764853], [-0.003875, 1.596292, 12.976732], [-0.003917, 7.059585, 11.879602], [1.753024, 0.759025, 11.351225], [1.753056, 6.25049, 10.498071], [-0.003709, 0.018131, 9.653115], [-0.003617, 5.500197, 8.914284], [1.753376, 7.053715, 8.175454], [-0.003389, 0.821356, 7.330497], [-0.003357, 6.312821, 6.477343], [1.753584, 0.012261, 5.948966], [1.753542, 5.475554, 4.851836]]}}, {"cell": "Σ5(210) tilt boundary with one Au", "site": "in place of one Co, 0.0 Å from site 3, 12 neighbours at 2.63–2.66 Å and the next at 3.51", "energy_from_the_grain_eV": -1.127, "dft_version": "0.2.0", "k_mesh": [5, 4, 2], "energy_eV": -459598.342586308, "stress_GPa": [[0.3693, -0.0102, 0.0352], [-0.0102, 2.1177, -0.0105], [0.0352, -0.0105, -1.4304]], "total_site_moment_bohr_magnetons": 169.79, "start_made_by": "relaxation in the learned potential PET-OMat", "start_angstrom": {"symbols": ["Co", "Co", "Co", "Co", "Co", "Co", "Co", "Co", "Co", "Co", "Co", "Co", "Co", "Co", "Co", "Co", "Co", "Co", "Co", "Co", "Co", "Co", "Co", "Co", "Co", "Co", "Co", "Co", "Co", "Co", "Co", "Co", "Co", "Co", "Co", "Co", "Co", "Co", "Co", "Co", "Co", "Co", "Co", "Co", "Co", "Co", "Co", "Co", "Co", "Co", "Co", "Co", "Co", "Co", "Co", "Co", "Co", "Co", "Co", "Co", "Co", "Co", "Co", "Co", "Co", "Co", "Co", "Co", "Co", "Co", "Co", "Co", "Co", "Co", "Co", "Co", "Co", "Au", "Co", "Co", "Co", "Co", "Co", "Co", "Co", "Co", "Co", "Co"], "cell": [[7.0276, 0.0, 0.0], [0.0, 7.857096, 0.0], [-1.7569, -0.78571, 17.805987]], "positions": [[1.808013, 3.154845, 14.090454], [3.509957, 4.698884, 14.665348], [1.753095, 6.248068, 15.488297], [1.751185, 3.940151, 16.324951], [3.510024, 5.486944, 17.043003], [5.273236, -0.792142, 17.843645], [1.752983, 1.58019, 0.843816], [3.509778, 3.132719, 1.569117], [3.509486, 0.823246, 2.382995], [1.752984, 2.395707, 3.242642], [3.510552, 3.956549, 3.773858], [1.77369, 5.514772, 12.981176], [1.80617, 3.160219, 11.866275], [3.509305, 4.705546, 11.301297], [3.510156, 2.331151, 10.454274], [1.751856, 3.950478, 9.629752], [1.753606, 1.577712, 8.876359], [3.510362, 3.13131, 8.150804], [1.750454, 4.757351, 7.318634], [1.75314, 2.397561, 6.448155], [3.510666, 3.957727, 5.946416], [3.510052, 1.552613, 4.849731], [3.510615, 7.049831, 14.072498], [5.214734, 0.749547, 14.721134], [3.510077, 2.331089, 15.518427], [3.509847, -0.002424, 16.325258], [5.267233, 1.55948, 17.052829], [-0.003786, 3.141797, 17.85283], [3.508278, 5.509767, 0.847929], [5.266607, 7.06157, 1.560087], [5.266, 4.754686, 2.388058], [3.510588, 6.326061, 3.243261], [5.266796, 0.027128, 3.770837], [3.509914, 1.573517, 12.980109], [3.510109, 7.059335, 11.881057], [5.21757, 0.757595, 11.242317], [5.266197, 6.24916, 10.481644], [3.510192, 0.010109, 9.625346], [3.510233, 5.504923, 8.887486], [5.275287, 7.052678, 8.160804], [3.510417, 0.828122, 7.315092], [3.510086, 6.325333, 6.463697], [5.269146, 0.022009, 5.947395], [5.268205, 5.487109, 4.85414], [5.212617, 3.155103, 14.09051], [-0.003665, 4.667427, 14.61568], [5.267083, 6.248197, 15.488767], [5.269084, 3.940298, 16.324969], [-0.00369, 5.486264, 17.027691], [1.746688, -0.79205, 17.843385], [5.266761, 1.578896, 0.847457], [-0.003832, 3.132286, 1.567778], [-0.003134, 0.823396, 2.383313], [5.266704, 2.396271, 3.244693], [-0.004206, 3.957914, 3.769856], [5.246145, 5.514446, 12.981487], [5.214011, 3.161117, 11.866099], [-0.003973, 4.673449, 11.352039], [-0.00429, 2.354603, 10.430147], [5.268583, 3.950669, 9.629494], [5.266928, 1.57781, 8.876385], [-0.003416, 3.132085, 8.1507], [5.270477, 4.757236, 7.318423], [5.266865, 2.397538, 6.447628], [-0.002922, 3.954035, 5.939867], [-0.002717, 1.55235, 4.850076], [-0.003464, 6.993414, 14.08855], [1.805846, 0.749612, 14.721468], [-0.003729, 2.354647, 15.539999], [-0.003419, 0.008991, 16.306603], [1.753007, 1.559998, 17.053432], [3.509911, 3.142887, 17.85478], [-0.00238, 5.509527, 0.848239], [1.753002, 7.059436, 1.557752], [1.753987, 4.755344, 2.392542], [-0.004698, 6.326983, 3.242193], [1.753439, 0.025283, 3.77042], [-0.003615, 1.577479, 12.982796], [-0.003461, 6.998977, 11.865131], [1.80177, 0.757714, 11.241737], [1.753786, 6.24929, 10.480995], [-0.003589, 0.020448, 9.643823], [-0.003579, 5.501547, 8.907036], [1.745589, 7.052923, 8.160669], [-0.003323, 0.830576, 7.318593], [-0.003745, 6.321858, 6.470237], [1.752425, 0.022013, 5.947178], [1.752905, 5.487124, 4.854349]]}, "relaxed_by_dft_angstrom": {"symbols": ["Co", "Co", "Co", "Co", "Co", "Co", "Co", "Co", "Co", "Co", "Co", "Co", "Co", "Co", "Co", "Co", "Co", "Co", "Co", "Co", "Co", "Co", "Co", "Co", "Co", "Co", "Co", "Co", "Co", "Co", "Co", "Co", "Co", "Co", "Co", "Co", "Co", "Co", "Co", "Co", "Co", "Co", "Co", "Co", "Co", "Co", "Co", "Co", "Co", "Co", "Co", "Co", "Co", "Co", "Co", "Co", "Co", "Co", "Co", "Co", "Co", "Co", "Co", "Co", "Co", "Co", "Co", "Co", "Co", "Co", "Co", "Co", "Co", "Co", "Co", "Co", "Co", "Au", "Co", "Co", "Co", "Co", "Co", "Co", "Co", "Co", "Co", "Co"], "cell": [[7.0276, 0.0, 0.0], [0.0, 7.857096, 0.0], [-1.7569, -0.78571, 17.805987]], "positions": [[1.812566, 3.156796, 14.091528], [3.510329, 4.707905, 14.667154], [1.750428, 6.246031, 15.485195], [1.750948, 3.937273, 16.324076], [3.51016, 5.484582, 17.03869], [5.271767, -0.792261, 17.844802], [1.753073, 1.584295, 0.845445], [3.509287, 3.132269, 1.564792], [3.509072, 0.823676, 2.387897], [1.753213, 2.394567, 3.248286], [3.510468, 3.952588, 3.772964], [1.769581, 5.523015, 12.981883], [1.806274, 3.163646, 11.865318], [3.50984, 4.715045, 11.300598], [3.510055, 2.331724, 10.463275], [1.751995, 3.947393, 9.629798], [1.754768, 1.575214, 8.883166], [3.510437, 3.129461, 8.153131], [1.75269, 4.759003, 7.318061], [1.75451, 2.396925, 6.452345], [3.509723, 3.956186, 5.946229], [3.509585, 1.548361, 4.849838], [3.510185, 7.054852, 14.072802], [5.223556, 0.746995, 14.708688], [3.510079, 2.330397, 15.509847], [3.510079, -0.006684, 16.334125], [5.266919, 1.556618, 17.047156], [-0.00369, 3.142115, 17.852457], [3.509395, 5.510508, 0.846649], [5.266929, 7.059809, 1.559976], [5.266716, 4.754355, 2.391934], [3.510824, 6.323055, 3.246004], [5.266015, 0.023506, 3.769202], [3.509941, 1.580756, 12.98174], [3.509831, 7.065429, 11.882701], [5.224361, 0.75618, 11.250505], [5.26843, 6.247649, 10.486127], [3.510204, 0.006586, 9.616325], [3.51032, 5.502915, 8.891051], [5.272402, 7.05367, 8.160242], [3.51037, 0.828845, 7.313477], [3.509908, 6.32514, 6.453855], [5.271446, 0.023231, 5.946459], [5.268273, 5.483732, 4.853281], [5.207809, 3.156686, 14.091533], [-0.003658, 4.674127, 14.621019], [5.269808, 6.246087, 15.485331], [5.269407, 3.93724, 16.324073], [-0.003704, 5.48077, 17.029951], [1.748349, -0.792275, 17.844483], [5.267037, 1.581185, 0.847251], [-0.003021, 3.131851, 1.56431], [-0.002762, 0.823693, 2.388895], [5.266734, 2.395587, 3.247886], [-0.004259, 3.953442, 3.771522], [5.250253, 5.522956, 12.981777], [5.2135, 3.163774, 11.865223], [-0.00376, 4.684831, 11.343098], [-0.003838, 2.339121, 10.456889], [5.268145, 3.947655, 9.629649], [5.265687, 1.575318, 8.882923], [-0.003725, 3.131232, 8.153204], [5.268052, 4.759017, 7.316704], [5.266356, 2.396972, 6.45081], [-0.002681, 3.953757, 5.944167], [-0.002733, 1.550594, 4.849134], [-0.003764, 7.016142, 14.094366], [1.796726, 0.747051, 14.708661], [-0.003566, 2.338198, 15.510224], [-0.003604, 0.005524, 16.322149], [1.753274, 1.556683, 17.047435], [3.510088, 3.14151, 17.852552], [-0.003061, 5.510338, 0.846833], [1.75312, 7.058496, 1.556437], [1.753405, 4.754082, 2.392558], [-0.004668, 6.324462, 3.245604], [1.753969, 0.020649, 3.768941], [-0.003875, 1.573653, 12.983473], [-0.003731, 7.025586, 11.860196], [1.795696, 0.756207, 11.250531], [1.751532, 6.247669, 10.48572], [-0.003765, 0.016147, 9.627352], [-0.00374, 5.498002, 8.903657], [1.748184, 7.053952, 8.160052], [-0.00345, 0.834186, 7.31895], [-0.002886, 6.321973, 6.464294], [1.749355, 0.024304, 5.946193], [1.752362, 5.483648, 4.853118]]}}, {"cell": "Σ5(210) tilt boundary with one Au", "site": "in place of one Co, 0.2 Å from site 2, 12 neighbours at 2.53–3.03 Å and the next at 3.31", "energy_from_the_grain_eV": -0.68, "dft_version": "0.2.0", "k_mesh": [5, 4, 2], "energy_eV": -459597.90875496384, "stress_GPa": [[0.198, -0.0101, 0.0342], [-0.0101, 1.6986, -0.2025], [0.0342, -0.2025, -1.0374]], "total_site_moment_bohr_magnetons": 169.9, "start_made_by": "relaxation in the learned potential PET-OMat", "start_angstrom": {"symbols": ["Co", "Co", "Co", "Co", "Co", "Co", "Co", "Co", "Co", "Co", "Co", "Co", "Co", "Co", "Co", "Co", "Co", "Co", "Co", "Co", "Co", "Co", "Co", "Co", "Co", "Co", "Co", "Co", "Co", "Co", "Co", "Co", "Co", "Co", "Co", "Co", "Co", "Co", "Co", "Co", "Co", "Co", "Co", "Co", "Co", "Co", "Co", "Co", "Co", "Co", "Co", "Co", "Co", "Co", "Co", "Co", "Co", "Au", "Co", "Co", "Co", "Co", "Co", "Co", "Co", "Co", "Co", "Co", "Co", "Co", "Co", "Co", "Co", "Co", "Co", "Co", "Co", "Co", "Co", "Co", "Co", "Co", "Co", "Co", "Co", "Co", "Co", "Co"], "cell": [[7.0276, 0.0, 0.0], [0.0, 7.857096, 0.0], [-1.7569, -0.78571, 17.805987]], "positions": [[1.773447, 3.147445, 14.071836], [3.510476, 4.700286, 14.710293], [1.751, 6.276939, 15.504136], [1.742569, 3.952212, 16.309661], [3.509793, 5.506085, 17.044204], [5.268595, -0.769955, 17.842383], [1.752978, 1.595214, 0.837109], [3.510278, 3.142582, 1.55016], [3.509498, 0.833751, 2.379486], [1.75401, 2.403715, 3.236322], [3.510126, 3.965062, 3.759151], [1.902785, 5.581026, 13.061713], [1.88382, 3.027536, 11.889703], [3.509485, 4.695775, 11.2814], [3.510296, 2.280942, 10.411163], [1.770181, 3.918058, 9.641859], [1.740954, 1.554345, 8.882574], [3.510335, 3.11504, 8.154277], [1.760573, 4.732922, 7.315098], [1.751047, 2.375328, 6.460255], [3.511102, 3.92784, 5.932774], [3.510371, 1.545997, 4.848808], [3.510283, 7.106153, 14.106351], [5.294591, 0.773751, 14.633904], [3.509905, 2.328804, 15.474158], [3.510029, 0.02841, 16.32281], [5.272139, 1.576702, 17.022576], [-0.004088, 3.153167, 17.834219], [3.508927, 5.522127, 0.837499], [5.265554, 7.074552, 1.559026], [5.268339, 4.7615, 2.372672], [3.50961, 6.33235, 3.243133], [5.269083, 0.033961, 3.766427], [3.509904, 1.533234, 12.986153], [3.509493, 7.068219, 11.887721], [5.249286, 0.741044, 11.306597], [5.246962, 6.275116, 10.473104], [3.510097, -0.013351, 9.628212], [3.510414, 5.484498, 8.887502], [5.2632, 7.03477, 8.156485], [3.510319, 0.809108, 7.315696], [3.510205, 6.30378, 6.448689], [5.271306, 0.003038, 5.941545], [5.275619, 5.476469, 4.848682], [5.247312, 3.146514, 14.071563], [-0.003866, 4.702452, 14.608691], [5.269386, 6.276802, 15.504621], [5.277551, 3.951884, 16.308535], [-0.003415, 5.503581, 17.02491], [1.751147, -0.769656, 17.842134], [5.266686, 1.598017, 0.8407], [-0.004477, 3.144296, 1.552018], [-0.003292, 0.835223, 2.378568], [5.265395, 2.404398, 3.237844], [-0.004106, 3.959233, 3.767229], [5.117675, 5.582087, 13.061329], [5.136406, 3.028367, 11.889364], [-0.003833, 4.661789, 11.556366], [-0.004361, 2.262301, 10.506417], [5.250878, 3.918683, 9.64198], [5.279654, 1.554698, 8.882467], [-0.003184, 3.111552, 8.17385], [5.260569, 4.732836, 7.315031], [5.269312, 2.375024, 6.460794], [-0.003012, 3.930223, 5.948013], [-0.002996, 1.551646, 4.847817], [-0.003228, 7.046163, 14.081766], [1.725458, 0.77383, 14.633666], [-0.003482, 2.35269, 15.466075], [-0.003948, 0.028749, 16.304468], [1.747884, 1.576484, 17.022015], [3.509915, 3.1535, 17.826318], [-0.003155, 5.522557, 0.834405], [1.753882, 7.070818, 1.554181], [1.75139, 4.760895, 2.375749], [-0.003857, 6.330365, 3.229678], [1.75104, 0.03241, 3.765111], [-0.003845, 1.622934, 12.979915], [-0.003015, 7.190511, 11.901838], [1.770035, 0.741626, 11.305068], [1.772684, 6.275289, 10.472315], [-0.003627, -0.002214, 9.617041], [-0.003507, 5.489932, 8.865022], [1.75756, 7.034958, 8.155852], [-0.002969, 0.808455, 7.314396], [-0.003604, 6.298426, 6.485115], [1.750541, 0.003218, 5.940558], [1.745368, 5.476361, 4.849872]]}, "relaxed_by_dft_angstrom": {"symbols": ["Co", "Co", "Co", "Co", "Co", "Co", "Co", "Co", "Co", "Co", "Co", "Co", "Co", "Co", "Co", "Co", "Co", "Co", "Co", "Co", "Co", "Co", "Co", "Co", "Co", "Co", "Co", "Co", "Co", "Co", "Co", "Co", "Co", "Co", "Co", "Co", "Co", "Co", "Co", "Co", "Co", "Co", "Co", "Co", "Co", "Co", "Co", "Co", "Co", "Co", "Co", "Co", "Co", "Co", "Co", "Co", "Co", "Au", "Co", "Co", "Co", "Co", "Co", "Co", "Co", "Co", "Co", "Co", "Co", "Co", "Co", "Co", "Co", "Co", "Co", "Co", "Co", "Co", "Co", "Co", "Co", "Co", "Co", "Co", "Co", "Co", "Co", "Co"], "cell": [[7.0276, 0.0, 0.0], [0.0, 7.857096, 0.0], [-1.7569, -0.78571, 17.805987]], "positions": [[1.761657, 3.148389, 14.079649], [3.510312, 4.7003, 14.706596], [1.750609, 6.276523, 15.48312], [1.743477, 3.956114, 16.311655], [3.510009, 5.506958, 17.036802], [5.268097, -0.768115, 17.837912], [1.753062, 1.598109, 0.832922], [3.509932, 3.145677, 1.546777], [3.508388, 0.835603, 2.379028], [1.75463, 2.40442, 3.238484], [3.510149, 3.960565, 3.759929], [1.926885, 5.556601, 13.048078], [1.918603, 3.034234, 11.892385], [3.509999, 4.706451, 11.284133], [3.509974, 2.272064, 10.395699], [1.758736, 3.914576, 9.642329], [1.742119, 1.547625, 8.885154], [3.510478, 3.116091, 8.14917], [1.757944, 4.737274, 7.314023], [1.753199, 2.374678, 6.467146], [3.509967, 3.935338, 5.93451], [3.509269, 1.543469, 4.848325], [3.510065, 7.115776, 14.113873], [5.302551, 0.777361, 14.62406], [3.510181, 2.332895, 15.462661], [3.510278, 0.03487, 16.325479], [5.269386, 1.57606, 17.024055], [-0.003838, 3.158341, 17.836988], [3.509113, 5.527558, 0.83717], [5.26674, 7.075531, 1.554582], [5.268158, 4.763437, 2.376391], [3.510086, 6.333476, 3.245635], [5.268627, 0.034996, 3.763627], [3.510096, 1.529428, 13.007537], [3.509811, 7.067649, 11.888802], [5.241094, 0.743847, 11.306115], [5.25448, 6.260949, 10.481202], [3.510261, -0.014645, 9.627334], [3.510198, 5.481866, 8.880764], [5.261124, 7.035751, 8.157588], [3.510747, 0.809841, 7.316037], [3.510385, 6.305312, 6.456586], [5.273156, 0.000471, 5.939992], [5.275549, 5.474666, 4.850798], [5.258671, 3.148469, 14.079082], [-0.003706, 4.710791, 14.609995], [5.269489, 6.276563, 15.483095], [5.276797, 3.955914, 16.310982], [-0.003682, 5.506399, 17.023259], [1.752067, -0.768329, 17.837775], [5.267092, 1.600527, 0.840731], [-0.003647, 3.146415, 1.549103], [-0.002128, 0.83703, 2.379487], [5.265303, 2.405599, 3.241328], [-0.003857, 3.958046, 3.767199], [5.092854, 5.55673, 13.047726], [5.101224, 3.034409, 11.891974], [-0.003856, 4.642435, 11.583836], [-0.00365, 2.263774, 10.515207], [5.26142, 3.914878, 9.642292], [5.278267, 1.547701, 8.884979], [-0.003721, 3.108762, 8.176204], [5.262842, 4.737165, 7.313551], [5.267745, 2.374472, 6.464731], [-0.002972, 3.92973, 5.949827], [-0.002368, 1.555344, 4.848129], [-0.003719, 7.053646, 14.067813], [1.717699, 0.777259, 14.62411], [-0.003734, 2.35673, 15.477429], [-0.003759, 0.026988, 16.303614], [1.750782, 1.575479, 17.023162], [3.510296, 3.155376, 17.828706], [-0.002729, 5.527616, 0.834898], [1.753372, 7.073389, 1.55074], [1.752008, 4.763752, 2.37979], [-0.003922, 6.333908, 3.237517], [1.751302, 0.031484, 3.764125], [-0.004072, 1.64344, 12.976651], [-0.004138, 7.169007, 11.885635], [1.778856, 0.743675, 11.306241], [1.765441, 6.261023, 10.48108], [-0.003711, -0.003555, 9.617208], [-0.003568, 5.484307, 8.882385], [1.759519, 7.035821, 8.157613], [-0.003799, 0.80816, 7.313931], [-0.003156, 6.300473, 6.481464], [1.74779, 0.001585, 5.940742], [1.745162, 5.474687, 4.851741]]}}, {"cell": "clean Σ5(310) tilt boundary", "dft_version": "0.2.0", "k_mesh": [5, 4, 2], "energy_eV": -492618.604804432, "stress_GPa": [[0.0488, 0.0481, -0.0132], [0.0481, 1.1617, 0.0395], [-0.0132, 0.0395, 0.5342]], "total_site_moment_bohr_magnetons": 187.54, "start_made_by": "relaxation in the learned potential PET-OMat", "start_angstrom": {"symbols": ["Co", "Co", "Co", "Co", "Co", "Co", "Co", "Co", "Co", "Co", "Co", "Co", "Co", "Co", "Co", "Co", "Co", "Co", "Co", "Co", "Co", "Co", "Co", "Co", "Co", "Co", "Co", "Co", "Co", "Co", "Co", "Co", "Co", "Co", "Co", "Co", "Co", "Co", "Co", "Co", "Co", "Co", "Co", "Co", "Co", "Co", "Co", "Co", "Co", "Co", "Co", "Co", "Co", "Co", "Co", "Co", "Co", "Co", "Co", "Co", "Co", "Co", "Co", "Co", "Co", "Co", "Co", "Co", "Co", "Co", "Co", "Co", "Co", "Co", "Co", "Co", "Co", "Co", "Co", "Co", "Co", "Co", "Co", "Co", "Co", "Co", "Co", "Co", "Co", "Co", "Co", "Co", "Co", "Co", "Co", "Co"], "cell": [[3.5138, 5.555806, 0.0], [-7.0276, 5.555806, 0.0], [0.0, 1.111161, 18.178242]], "positions": [[-2.636704, 10.810594, 14.196378], [-0.879789, 6.961, 14.578898], [-2.636742, 8.63243, 15.111154], [-4.393464, 4.709042, 15.663759], [-6.150515, 6.427801, 16.287619], [-0.879741, 8.071929, 16.793511], [-2.636578, 9.732866, 17.362056], [-4.393451, 5.840292, 17.896879], [-2.637217, 6.413641, 0.308053], [-0.88029, 8.076872, 0.842876], [-2.637127, 9.737809, 1.411421], [-0.880153, 5.826131, 1.917313], [-2.637203, 7.544891, 2.541173], [-0.880126, 9.177308, 3.093778], [-6.150879, 5.292933, 3.626034], [-0.880163, 6.999144, 4.008554], [-2.636998, 7.456499, 13.091003], [-0.879883, 9.191153, 13.092301], [-2.636728, 10.813626, 11.986656], [-0.880039, 6.962441, 11.600728], [-2.63668, 8.631593, 11.071899], [-4.393859, 4.705992, 10.527777], [-2.637061, 6.431985, 9.886999], [-0.880114, 8.075699, 9.394376], [-2.636754, 9.734039, 8.810556], [-4.393606, 5.821948, 8.317933], [-2.636809, 7.547941, 7.677155], [-0.880188, 9.178145, 7.133033], [-6.150629, 5.291491, 6.604204], [-0.88014, 6.996112, 6.218275], [-2.636985, 8.618585, 5.112631], [-4.39367, 4.797433, 5.113929], [0.877096, 5.254789, 14.196378], [-4.393589, 6.961, 14.578898], [0.877058, 3.076624, 15.111154], [-4.393464, 10.264847, 15.663759], [0.877085, 6.427801, 16.287619], [-4.393541, 8.071929, 16.793511], [0.877222, 4.177061, 17.362056], [2.634149, 5.840292, 17.896879], [-6.151017, 6.413641, 0.308053], [-4.39409, 8.076872, 0.842876], [0.876673, 4.182003, 1.411421], [-4.393953, 5.826131, 1.917313], [0.876597, 1.989085, 2.541173], [-4.393926, 9.177308, 3.093778], [0.876721, 5.292933, 3.626034], [-4.393963, 6.999144, 4.008554], [-6.150798, 7.456499, 13.091003], [-4.393683, 9.191153, 13.092301], [0.877072, 5.257821, 11.986656], [-4.393839, 6.962441, 11.600728], [0.87712, 3.075787, 11.071899], [-4.393859, 10.261798, 10.527777], [-6.150861, 6.431985, 9.886999], [-4.393914, 8.075699, 9.394376], [0.877046, 4.178233, 8.810556], [2.633994, 5.821948, 8.317933], [0.876991, 1.992135, 7.677155], [-4.393988, 9.178145, 7.133033], [0.876971, 5.291491, 6.604204], [-4.39394, 6.996112, 6.218275], [0.876815, 3.062779, 5.112631], [2.63393, 4.797433, 5.113929], [-2.636704, 5.254789, 14.196378], [2.634011, 6.961, 14.578898], [-2.636742, 3.076624, 15.111154], [-0.879664, 4.709042, 15.663759], [-2.636715, 6.427801, 16.287619], [-0.879741, 2.516124, 16.793511], [-2.636578, 4.177061, 17.362056], [-0.879651, 5.840292, 17.896879], [0.876583, 6.413641, 0.308053], [-0.88029, 2.521066, 0.842876], [-2.637127, 4.182003, 1.411421], [2.633647, 5.826131, 1.917313], [0.876597, 7.544891, 2.541173], [-0.880126, 3.621503, 3.093778], [-2.637079, 5.292933, 3.626034], [-0.880163, 1.443338, 4.008554], [0.876802, 7.456499, 13.091003], [-0.879883, 3.635347, 13.092301], [-2.636728, 5.257821, 11.986656], [2.633761, 6.962441, 11.600728], [-2.63668, 3.075787, 11.071899], [-0.880059, 4.705992, 10.527777], [0.876739, 6.431985, 9.886999], [-0.880114, 2.519893, 9.394376], [-2.636754, 4.178233, 8.810556], [-0.879806, 5.821948, 8.317933], [0.876991, 7.547941, 7.677155], [-0.880188, 3.62234, 7.133033], [-2.636829, 5.291491, 6.604204], [-0.88014, 1.440306, 6.218275], [-2.636985, 3.062779, 5.112631], [-0.87987, 4.797433, 5.113929]]}, "relaxed_by_dft_angstrom": {"symbols": ["Co", "Co", "Co", "Co", "Co", "Co", "Co", "Co", "Co", "Co", "Co", "Co", "Co", "Co", "Co", "Co", "Co", "Co", "Co", "Co", "Co", "Co", "Co", "Co", "Co", "Co", "Co", "Co", "Co", "Co", "Co", "Co", "Co", "Co", "Co", "Co", "Co", "Co", "Co", "Co", "Co", "Co", "Co", "Co", "Co", "Co", "Co", "Co", "Co", "Co", "Co", "Co", "Co", "Co", "Co", "Co", "Co", "Co", "Co", "Co", "Co", "Co", "Co", "Co", "Co", "Co", "Co", "Co", "Co", "Co", "Co", "Co", "Co", "Co", "Co", "Co", "Co", "Co", "Co", "Co", "Co", "Co", "Co", "Co", "Co", "Co", "Co", "Co", "Co", "Co", "Co", "Co", "Co", "Co", "Co", "Co"], "cell": [[3.5138, 5.555806, 0.0], [-7.0276, 5.555806, 0.0], [0.0, 1.111161, 18.178242]], "positions": [[-2.636446, 10.809522, 14.195969], [-0.879503, 6.940236, 14.581838], [-2.636291, 8.62345, 15.123669], [-4.393398, 4.700156, 15.673595], [-6.150312, 6.422511, 16.290955], [-0.879608, 8.066246, 16.784538], [-2.636683, 9.733011, 17.356532], [-4.393758, 5.841734, 17.901857], [-2.63691, 6.412199, 0.303075], [-0.880185, 8.076727, 0.8484], [-2.63726, 9.743492, 1.420394], [-0.880355, 5.831422, 1.913977], [-2.63727, 7.553777, 2.531337], [-0.880577, 9.186288, 3.081263], [-6.151165, 5.313697, 3.623094], [-0.880422, 7.000217, 4.008963], [-2.636435, 7.434305, 13.09108], [-0.879287, 9.23445, 13.08801], [-2.636367, 10.818494, 11.985196], [-0.879501, 6.948737, 11.59576], [-2.636293, 8.628003, 11.05985], [-4.393476, 4.69969, 10.51775], [-2.636699, 6.430099, 9.886192], [-0.87992, 8.073597, 9.393431], [-2.636948, 9.736141, 8.811501], [-4.393969, 5.823833, 8.31874], [-2.637192, 7.554242, 7.687182], [-0.880575, 9.181736, 7.145081], [-6.151167, 5.305195, 6.609172], [-0.8805, 6.991244, 6.219736], [-2.637581, 8.575288, 5.116922], [-4.394232, 4.819628, 5.113852], [0.877354, 5.253716, 14.195969], [-4.393303, 6.940236, 14.581838], [0.877509, 3.067644, 15.123669], [-4.393398, 10.255962, 15.673595], [0.877288, 6.422511, 16.290955], [-4.393408, 8.066246, 16.784538], [0.877117, 4.177205, 17.356532], [2.633842, 5.841734, 17.901857], [-6.15071, 6.412199, 0.303075], [-4.393985, 8.076727, 0.8484], [0.87654, 4.187686, 1.420394], [-4.394155, 5.831422, 1.913977], [0.87653, 1.997971, 2.531337], [-4.394377, 9.186288, 3.081263], [0.876435, 5.313697, 3.623094], [-4.394222, 7.000217, 4.008963], [-6.150235, 7.434305, 13.09108], [-4.393087, 9.23445, 13.08801], [0.877433, 5.262688, 11.985196], [-4.393301, 6.948737, 11.59576], [0.877507, 3.072197, 11.05985], [-4.393476, 10.255496, 10.51775], [-6.150499, 6.430099, 9.886192], [-4.39372, 8.073597, 9.393431], [0.876852, 4.180335, 8.811501], [2.633631, 5.823833, 8.31874], [0.876608, 1.998436, 7.687182], [-4.394375, 9.181736, 7.145081], [0.876433, 5.305195, 6.609172], [-4.3943, 6.991244, 6.219736], [0.876219, 3.019482, 5.116922], [2.633368, 4.819628, 5.113852], [-2.636446, 5.253716, 14.195969], [2.634297, 6.940236, 14.581838], [-2.636291, 3.067644, 15.123669], [-0.879598, 4.700156, 15.673595], [-2.636512, 6.422511, 16.290955], [-0.879608, 2.51044, 16.784538], [-2.636683, 4.177205, 17.356532], [-0.879958, 5.841734, 17.901857], [0.87689, 6.412199, 0.303075], [-0.880185, 2.520921, 0.8484], [-2.63726, 4.187686, 1.420394], [2.633445, 5.831422, 1.913977], [0.87653, 7.553777, 2.531337], [-0.880577, 3.630482, 3.081263], [-2.637365, 5.313697, 3.623094], [-0.880422, 1.444411, 4.008963], [0.877365, 7.434305, 13.09108], [-0.879287, 3.678644, 13.08801], [-2.636367, 5.262688, 11.985196], [2.634299, 6.948737, 11.59576], [-2.636293, 3.072197, 11.05985], [-0.879676, 4.69969, 10.51775], [0.877101, 6.430099, 9.886192], [-0.87992, 2.517791, 9.393431], [-2.636948, 4.180335, 8.811501], [-0.880169, 5.823833, 8.31874], [0.876608, 7.554242, 7.687182], [-0.880575, 3.62593, 7.145081], [-2.637367, 5.305195, 6.609172], [-0.8805, 1.435438, 6.219736], [-2.637581, 3.019482, 5.116922], [-0.880432, 4.819628, 5.113852]]}}, {"cell": "Σ5(310) tilt boundary with one Au", "site": "in place of one Co, 0.0 Å from site 2, 14 neighbours at 2.61–2.80 Å and the next at 3.53", "energy_from_the_grain_eV": -1.236, "dft_version": "0.2.0", "k_mesh": [5, 4, 2], "energy_eV": -500650.6509198328, "stress_GPa": [[-1.0025, 0.0539, -0.0122], [0.0539, 0.0057, 0.0159], [-0.0122, 0.0159, -0.3186]], "total_site_moment_bohr_magnetons": 185.5, "start_made_by": "relaxation in the learned potential PET-OMat", "start_angstrom": {"symbols": ["Co", "Co", "Co", "Co", "Co", "Co", "Co", "Co", "Co", "Co", "Co", "Co", "Co", "Co", "Co", "Co", "Co", "Co", "Co", "Co", "Co", "Co", "Co", "Co", "Co", "Co", "Co", "Co", "Co", "Co", "Co", "Co", "Co", "Co", "Co", "Co", "Co", "Co", "Co", "Co", "Co", "Co", "Co", "Co", "Co", "Co", "Co", "Co", "Co", "Co", "Co", "Co", "Co", "Co", "Co", "Co", "Co", "Co", "Co", "Co", "Co", "Co", "Co", "Co", "Co", "Co", "Co", "Co", "Co", "Co", "Co", "Co", "Co", "Co", "Co", "Co", "Co", "Co", "Co", "Co", "Co", "Au", "Co", "Co", "Co", "Co", "Co", "Co", "Co", "Co", "Co", "Co", "Co", "Co", "Co", "Co"], "cell": [[3.5138, 5.555806, 0.0], [-7.0276, 5.555806, 0.0], [0.0, 1.111161, 18.178242]], "positions": [[-2.621326, 10.792158, 14.206994], [-0.898262, 6.927804, 14.604464], [-2.632679, 8.615487, 15.148986], [-4.405675, 4.700076, 15.7168], [-6.147731, 6.419938, 16.313294], [-0.87844, 8.062382, 16.803619], [-2.636867, 9.72971, 17.386768], [-4.396369, 5.844151, 17.927556], [-2.635255, 6.413393, 0.328561], [-0.879019, 8.07861, 0.865383], [-2.63705, 9.74842, 1.43655], [-0.87827, 5.836889, 1.92782], [-2.636515, 7.562355, 2.544223], [-0.878493, 9.193531, 3.089785], [-6.15104, 5.321847, 3.632278], [-0.878163, 7.008349, 4.011873], [-2.645772, 7.451734, 13.095335], [-0.878067, 9.218291, 13.093105], [-2.620472, 10.800931, 11.985146], [-0.897946, 6.939133, 11.581312], [-2.632195, 8.621107, 11.043523], [-4.405199, 4.701083, 10.485679], [-2.639281, 6.432406, 9.858851], [-0.878515, 8.072436, 9.383803], [-2.636135, 9.735982, 8.791444], [-4.396403, 5.82785, 8.302522], [-2.634441, 7.559589, 7.669178], [-0.877492, 9.1859, 7.137046], [-6.152149, 5.312588, 6.600425], [-0.874018, 6.9974, 6.216088], [-2.636478, 8.582243, 5.11541], [-4.392983, 4.828193, 5.114817], [0.932997, 5.276111, 14.22605], [-4.385994, 6.949907, 14.625702], [0.909548, 3.069294, 15.157259], [-4.371813, 10.260404, 15.705711], [0.880146, 6.424587, 16.31515], [-4.394533, 8.067961, 16.812251], [0.879583, 4.179976, 17.375183], [2.636087, 5.847208, 17.921403], [-6.152819, 6.416002, 0.318353], [-4.394754, 8.08115, 0.867269], [0.877426, 4.192485, 1.433437], [-4.394356, 5.836961, 1.927969], [0.876208, 2.004946, 2.541798], [-4.394369, 9.192854, 3.090292], [0.876293, 5.321798, 3.630255], [-4.393864, 7.008231, 4.012678], [-6.105105, 7.375514, 13.095111], [-4.397498, 9.230568, 13.092471], [0.931761, 5.28495, 11.96564], [-4.385642, 6.960264, 11.559706], [0.908459, 3.074931, 11.035185], [-4.371282, 10.260682, 10.496712], [-6.147789, 6.429218, 9.874404], [-4.393903, 8.078043, 9.374424], [0.879997, 4.186074, 8.803077], [2.636435, 5.831254, 8.309839], [0.874388, 2.005119, 7.683119], [-4.394959, 9.188367, 7.135908], [0.877352, 5.312613, 6.604745], [-4.396366, 6.999723, 6.217535], [0.877109, 3.02585, 5.116712], [2.632207, 4.828736, 5.113503], [-2.702367, 5.289016, 14.220782], [2.647056, 6.921474, 14.605883], [-2.669038, 3.063045, 15.151414], [-0.885302, 4.725614, 15.715399], [-2.639383, 6.422103, 16.327823], [-0.877313, 2.515344, 16.791331], [-2.637196, 4.175853, 17.379059], [-0.877529, 5.841258, 17.920465], [0.88014, 6.415333, 0.319606], [-0.878645, 2.522824, 0.860088], [-2.63532, 4.191451, 1.434119], [2.634156, 5.83585, 1.927685], [0.87842, 7.560888, 2.541028], [-0.879297, 3.63734, 3.087965], [-2.635981, 5.32222, 3.63101], [-0.879767, 1.45309, 4.012925], [0.840178, 7.387137, 13.095385], [-0.879726, 3.764543, 13.093159], [-2.699792, 5.298948, 11.970174], [2.646734, 6.930329, 11.580752], [-2.667412, 3.069277, 11.041351], [-0.885228, 4.727207, 10.486033], [0.880311, 6.434101, 9.873085], [-0.877385, 2.525348, 9.396632], [-2.636656, 4.182977, 8.798567], [-0.876964, 5.82632, 8.309291], [0.880341, 7.56077, 7.681783], [-0.878328, 3.631062, 7.143092], [-2.635487, 5.312914, 6.602089], [-0.879471, 1.442777, 6.218106], [-2.636096, 3.026765, 5.116423], [-0.878914, 4.825884, 5.115511]]}, "relaxed_by_dft_angstrom": {"symbols": ["Co", "Co", "Co", "Co", "Co", "Co", "Co", "Co", "Co", "Co", "Co", "Co", "Co", "Co", "Co", "Co", "Co", "Co", "Co", "Co", "Co", "Co", "Co", "Co", "Co", "Co", "Co", "Co", "Co", "Co", "Co", "Co", "Co", "Co", "Co", "Co", "Co", "Co", "Co", "Co", "Co", "Co", "Co", "Co", "Co", "Co", "Co", "Co", "Co", "Co", "Co", "Co", "Co", "Co", "Co", "Co", "Co", "Co", "Co", "Co", "Co", "Co", "Co", "Co", "Co", "Co", "Co", "Co", "Co", "Co", "Co", "Co", "Co", "Co", "Co", "Co", "Co", "Co", "Co", "Co", "Co", "Au", "Co", "Co", "Co", "Co", "Co", "Co", "Co", "Co", "Co", "Co", "Co", "Co", "Co", "Co"], "cell": [[3.5138, 5.555806, 0.0], [-7.0276, 5.555806, 0.0], [0.0, 1.111161, 18.178242]], "positions": [[-2.623793, 10.798143, 14.209895], [-0.901047, 6.941429, 14.608185], [-2.633447, 8.620398, 15.142848], [-4.403018, 4.697698, 15.701857], [-6.148862, 6.42509, 16.309694], [-0.881912, 8.063165, 16.807998], [-2.635075, 9.733776, 17.381063], [-4.395918, 5.845018, 17.92218], [-2.634717, 6.413905, 0.323513], [-0.878398, 8.079831, 0.865097], [-2.636929, 9.749638, 1.435432], [-0.878641, 5.835806, 1.925379], [-2.636349, 7.561186, 2.544378], [-0.879154, 9.19296, 3.091194], [-6.150964, 5.320958, 3.630941], [-0.878672, 7.008052, 4.011879], [-2.649209, 7.450574, 13.095695], [-0.896564, 9.235531, 13.092348], [-2.623704, 10.805136, 11.980565], [-0.900381, 6.947706, 11.580864], [-2.632405, 8.623666, 11.050477], [-4.40322, 4.696473, 10.497943], [-2.639233, 6.428889, 9.866147], [-0.881448, 8.070411, 9.379405], [-2.635018, 9.736681, 8.795323], [-4.39651, 5.827333, 8.306795], [-2.633696, 7.555947, 7.673307], [-0.877398, 9.186769, 7.136083], [-6.151085, 5.311337, 6.604112], [-0.875552, 6.997222, 6.217433], [-2.636488, 8.582849, 5.114298], [-4.39229, 4.831571, 5.114487], [0.933444, 5.272121, 14.22262], [-4.382538, 6.959194, 14.627798], [0.90504, 3.07327, 15.148629], [-4.376388, 10.258841, 15.698631], [0.881818, 6.425826, 16.305798], [-4.389117, 8.070937, 16.81717], [0.882029, 4.181466, 17.371792], [2.636646, 5.849369, 17.915075], [-6.151412, 6.417446, 0.317249], [-4.393965, 8.082248, 0.866779], [0.877549, 4.19188, 1.431664], [-4.39362, 5.837216, 1.926107], [0.876392, 2.004179, 2.542461], [-4.394104, 9.192879, 3.091559], [0.877496, 5.319876, 3.628495], [-4.393778, 7.008886, 4.013072], [-6.08963, 7.37007, 13.09521], [-4.371199, 9.24988, 13.093626], [0.932957, 5.278318, 11.967358], [-4.382546, 6.966767, 11.559971], [0.903918, 3.075721, 11.043785], [-4.375595, 10.256176, 10.501608], [-6.149595, 6.431291, 9.87779], [-4.390185, 8.077157, 9.370247], [0.88112, 4.183868, 8.806127], [2.635843, 5.83157, 8.315058], [0.874304, 2.002878, 7.682515], [-4.395877, 9.188117, 7.136187], [0.876393, 5.30821, 6.609237], [-4.39515, 7.000133, 6.219414], [0.875879, 3.025325, 5.119415], [2.631881, 4.829864, 5.114799], [-2.698954, 5.28531, 14.216535], [2.645071, 6.937512, 14.597727], [-2.662912, 3.066543, 15.144276], [-0.882765, 4.7219, 15.698152], [-2.639884, 6.420644, 16.320333], [-0.878402, 2.518625, 16.805092], [-2.639695, 4.176652, 17.373245], [-0.877508, 5.841241, 17.916919], [0.878213, 6.414541, 0.315498], [-0.87927, 2.525029, 0.85975], [-2.63603, 4.190938, 1.431622], [2.633686, 5.836688, 1.924804], [0.878487, 7.560346, 2.542032], [-0.879376, 3.636653, 3.090625], [-2.635667, 5.320184, 3.627711], [-0.879783, 1.452107, 4.013142], [0.827204, 7.377633, 13.095704], [-0.879274, 3.704287, 13.094537], [-2.698228, 5.292596, 11.97345], [2.644826, 6.943817, 11.590324], [-2.662904, 3.068691, 11.047784], [-0.883651, 4.720135, 10.501064], [0.881067, 6.432114, 9.881681], [-0.878912, 2.524483, 9.382996], [-2.640015, 4.180588, 8.803513], [-0.877356, 5.823275, 8.312893], [0.877656, 7.556822, 7.685366], [-0.880168, 3.630727, 7.142976], [-2.634635, 5.309016, 6.606998], [-0.882318, 1.442287, 6.219745], [-2.636146, 3.027001, 5.11958], [-0.878282, 4.8283, 5.115366]]}}, {"cell": "clean Σ5(100) twist boundary", "dft_version": "0.2.0", "k_mesh": [4, 4, 2], "energy_eV": -513145.8008726877, "stress_GPa": [[2.1205, -0.0032, 0.052], [-0.0032, 2.1253, -0.1039], [0.052, -0.1039, 0.7762]], "total_site_moment_bohr_magnetons": 195.7, "start_made_by": "relaxation in the learned potential PET-OMat", "start_angstrom": {"symbols": ["Co", "Co", "Co", "Co", "Co", "Co", "Co", "Co", "Co", "Co", "Co", "Co", "Co", "Co", "Co", "Co", "Co", "Co", "Co", "Co", "Co", "Co", "Co", "Co", "Co", "Co", "Co", "Co", "Co", "Co", "Co", "Co", "Co", "Co", "Co", "Co", "Co", "Co", "Co", "Co", "Co", "Co", "Co", "Co", "Co", "Co", "Co", "Co", "Co", "Co", "Co", "Co", "Co", "Co", "Co", "Co", "Co", "Co", "Co", "Co", "Co", "Co", "Co", "Co", "Co", "Co", "Co", "Co", "Co", "Co", "Co", "Co", "Co", "Co", "Co", "Co", "Co", "Co", "Co", "Co", "Co", "Co", "Co", "Co", "Co", "Co", "Co", "Co", "Co", "Co", "Co", "Co", "Co", "Co", "Co", "Co", "Co", "Co", "Co", "Co"], "cell": [[7.453895, -2.484632, 0.0], [2.484632, 7.453895, 0.0], [0.041411, -0.082821, 18.012229]], "positions": [[7.555285, 2.411191, 14.566749], [2.457577, 2.412761, 14.564645], [2.53662, 4.83325, 14.547994], [4.999454, 2.428413, 14.39701], [7.508661, -0.006897, 14.579157], [8.761604, 3.664341, 16.238944], [3.777966, 3.635213, 16.248772], [6.243269, 1.19243, 16.242713], [1.264661, 1.160509, 16.253542], [1.291151, 3.660859, 16.351185], [2.486001, 7.464932, 0.010518], [7.440442, 0.000803, 0.009139], [7.444361, 2.511895, 0.010707], [2.500426, 2.479785, 0.010321], [2.503322, 4.995065, 0.011922], [1.223394, 1.243916, 1.786878], [1.245772, 3.738006, 1.681547], [8.720062, 3.747938, 1.788441], [3.739682, 3.717143, 1.787354], [6.204811, 1.275381, 1.787699], [2.422438, 2.496818, 3.469056], [2.486878, 4.914631, 3.468794], [2.488417, 7.46432, 3.637353], [7.458682, 0.075435, 3.467399], [7.521989, 2.493816, 3.467871], [2.769241, 5.7717, 12.472725], [7.165768, -0.792041, 12.474829], [6.664953, 2.788164, 12.49148], [8.703415, 1.23207, 12.642464], [3.291428, 2.215989, 12.460317], [6.980185, 1.015601, 10.80053], [1.482067, 2.015431, 10.790702], [8.460918, 2.968712, 10.796761], [2.963584, 3.974241, 10.785932], [7.464391, -2.47404, 10.688289], [8.698516, 1.25148, 9.016727], [3.215246, 2.239615, 9.018106], [2.741839, 5.705359, 9.016538], [7.203685, -0.715155, 9.016925], [6.733015, 2.747258, 9.015323], [2.964139, 3.974005, 7.240367], [4.972838, 2.495453, 7.345698], [6.980726, 1.01503, 7.238804], [1.48323, 2.018467, 7.239891], [8.462793, 2.970995, 7.239546], [7.170519, -0.787765, 5.558189], [6.658802, 2.782363, 5.558451], [8.699477, 1.253781, 5.389892], [3.285895, 2.209428, 5.559846], [2.773953, 5.778308, 5.559375], [2.586021, -0.073441, 14.566749], [7.426841, 4.897393, 14.564645], [5.021252, -0.136013, 14.547994], [2.514822, 7.397676, 14.39701], [5.024029, 4.962367, 14.579157], [3.792341, 1.17971, 16.238944], [6.262598, -1.33405, 16.248772], [3.758637, 6.161694, 16.242713], [6.233924, 3.645141, 16.253542], [6.260415, 6.145491, 16.351185], [4.970633, 2.495669, 0.010518], [4.95581, 4.970066, 0.009139], [2.475097, 0.027263, 0.010707], [7.469689, 4.964416, 0.010321], [4.987954, 0.025801, 0.011922], [6.192657, 3.728548, 1.786878], [6.215035, 6.222638, 1.681547], [3.750799, 1.263307, 1.788441], [6.224313, -1.25212, 1.787354], [3.720179, 6.244645, 1.787699], [7.391701, 4.98145, 3.469056], [4.97151, -0.054632, 3.468794], [4.973049, 2.495057, 3.637353], [4.97405, 5.044698, 3.467399], [2.552725, 0.009185, 3.467871], [5.253872, 0.802436, 12.472725], [4.681136, 4.177223, 12.474829], [1.69569, 0.303532, 12.49148], [3.734152, -1.252562, 12.642464], [8.260691, 4.700621, 12.460317], [4.495553, 5.984865, 10.80053], [6.451331, 4.500063, 10.790702], [3.491655, 0.48408, 10.796761], [5.448216, -0.995022, 10.785932], [4.979759, 2.495223, 10.688289], [3.729253, -1.233151, 9.016727], [8.184509, 4.724247, 9.018106], [5.226471, 0.736095, 9.016538], [4.719053, 4.254109, 9.016925], [1.763752, 0.262626, 9.015323], [5.448771, -0.995259, 7.240367], [7.45747, -2.473811, 7.345698], [4.496095, 5.984294, 7.238804], [6.452494, 4.503098, 7.239891], [3.49353, 0.486364, 7.239546], [4.685887, 4.181498, 5.558189], [1.689539, 0.297731, 5.558451], [3.730213, -1.230851, 5.389892], [8.255159, 4.69406, 5.559846], [5.258585, 0.809045, 5.559375]]}, "relaxed_by_dft_angstrom": {"symbols": ["Co", "Co", "Co", "Co", "Co", "Co", "Co", "Co", "Co", "Co", "Co", "Co", "Co", "Co", "Co", "Co", "Co", "Co", "Co", "Co", "Co", "Co", "Co", "Co", "Co", "Co", "Co", "Co", "Co", "Co", "Co", "Co", "Co", "Co", "Co", "Co", "Co", "Co", "Co", "Co", "Co", "Co", "Co", "Co", "Co", "Co", "Co", "Co", "Co", "Co", "Co", "Co", "Co", "Co", "Co", "Co", "Co", "Co", "Co", "Co", "Co", "Co", "Co", "Co", "Co", "Co", "Co", "Co", "Co", "Co", "Co", "Co", "Co", "Co", "Co", "Co", "Co", "Co", "Co", "Co", "Co", "Co", "Co", "Co", "Co", "Co", "Co", "Co", "Co", "Co", "Co", "Co", "Co", "Co", "Co", "Co", "Co", "Co", "Co", "Co"], "cell": [[7.453895, -2.484632, 0.0], [2.484632, 7.453895, 0.0], [0.041411, -0.082821, 18.012229]], "positions": [[7.574829, 2.418711, 14.557733], [2.432145, 2.408647, 14.555177], [2.541164, 4.8124, 14.54188], [4.997622, 2.438359, 14.390403], [7.501468, 0.018266, 14.568661], [8.760157, 3.667073, 16.238679], [3.775393, 3.638, 16.252567], [6.242209, 1.196888, 16.241998], [1.262055, 1.164891, 16.256473], [1.288668, 3.663792, 16.35432], [2.48478, 7.466717, 0.010639], [7.432556, 0.006865, 0.010212], [7.447611, 2.520779, 0.010316], [2.496038, 2.474037, 0.010935], [2.510206, 4.99364, 0.011153], [1.222444, 1.245851, 1.785334], [1.245297, 3.739597, 1.678866], [8.720533, 3.748169, 1.787261], [3.738557, 3.717602, 1.785328], [6.205424, 1.27712, 1.787202], [2.399749, 2.491655, 3.476951], [2.492056, 4.89271, 3.477289], [2.486952, 7.46588, 3.64385], [7.45224, 0.099365, 3.477366], [7.544876, 2.500732, 3.477572], [2.786984, 5.782823, 12.481741], [7.147217, -0.809918, 12.484297], [6.650999, 2.804309, 12.497594], [8.710272, 1.224636, 12.649071], [3.307243, 2.195138, 12.470813], [6.981502, 1.012804, 10.800795], [1.482753, 2.0117, 10.786907], [8.463848, 2.965188, 10.797476], [2.965526, 3.969527, 10.783001], [7.465246, -2.477787, 10.685154], [8.699212, 1.249433, 9.016606], [3.215365, 2.22967, 9.017033], [2.750897, 5.702629, 9.016929], [7.196454, -0.715217, 9.016311], [6.736006, 2.75362, 9.016092], [2.965117, 3.972084, 7.241911], [4.973826, 2.494118, 7.348379], [6.981194, 1.015268, 7.239984], [1.482923, 2.017292, 7.241917], [8.464552, 2.970443, 7.240043], [7.152775, -0.802818, 5.550295], [6.644372, 2.799658, 5.549956], [8.699845, 1.251672, 5.383395], [3.301175, 2.189917, 5.549879], [2.793218, 5.792469, 5.549673], [2.605566, -0.06592, 14.557733], [7.401409, 4.893279, 14.555177], [5.025795, -0.156864, 14.54188], [2.51299, 7.407622, 14.390403], [5.016837, 4.987529, 14.568661], [3.790894, 1.182442, 16.238679], [6.260024, -1.331263, 16.252567], [3.757577, 6.166151, 16.241998], [6.231318, 3.649522, 16.256473], [6.257931, 6.148423, 16.35432], [4.969412, 2.497453, 0.010639], [4.947925, 4.976129, 0.010212], [2.478348, 0.036147, 0.010316], [7.465301, 4.958669, 0.010935], [4.994838, 0.024376, 0.011153], [6.191707, 3.730483, 1.785334], [6.21456, 6.224229, 1.678866], [3.751269, 1.263538, 1.787261], [6.223189, -1.251661, 1.785328], [3.720792, 6.246383, 1.787202], [7.369012, 4.976286, 3.476951], [4.976688, -0.076554, 3.477289], [4.971583, 2.496616, 3.64385], [4.967609, 5.068629, 3.477366], [2.575613, 0.016101, 3.477572], [5.271616, 0.813559, 12.481741], [4.662586, 4.159346, 12.484297], [1.681735, 0.319677, 12.497594], [3.741009, -1.259995, 12.649071], [8.276506, 4.679769, 12.470813], [4.49687, 5.982068, 10.800795], [6.452016, 4.496331, 10.786907], [3.494584, 0.480557, 10.797476], [5.450158, -0.999736, 10.783001], [4.980614, 2.491477, 10.685154], [3.729948, -1.235199, 9.016606], [8.184628, 4.714302, 9.017033], [5.235528, 0.733366, 9.016929], [4.711823, 4.254047, 9.016311], [1.766742, 0.268989, 9.016092], [5.449749, -0.99718, 7.241911], [7.458458, -2.475146, 7.348379], [4.496562, 5.984532, 7.239984], [6.452186, 4.501924, 7.241917], [3.495288, 0.485811, 7.240043], [4.668143, 4.166445, 5.550295], [1.675108, 0.315026, 5.549956], [3.730581, -1.232959, 5.383395], [8.270438, 4.674549, 5.549879], [5.27785, 0.823206, 5.549673]]}}, {"cell": "Σ5(100) twist boundary with one Au", "site": "in place of one Co, with the grains slid, 12 neighbours at 2.60–2.64 Å and the next at 3.44", "energy_from_the_grain_eV": -0.862, "dft_version": "0.2.0", "k_mesh": [4, 4, 2], "energy_eV": -521177.4669742668, "stress_GPa": [[1.0962, -0.0017, 0.049], [-0.0017, 1.0993, -0.0939], [0.049, -0.0939, -0.3135]], "total_site_moment_bohr_magnetons": 193.45, "start_made_by": "relaxation in the learned potential PET-OMat", "start_angstrom": {"symbols": ["Co", "Co", "Co", "Co", "Co", "Co", "Co", "Co", "Co", "Co", "Co", "Co", "Co", "Co", "Co", "Co", "Co", "Co", "Co", "Co", "Co", "Co", "Co", "Co", "Co", "Co", "Co", "Co", "Co", "Co", "Co", "Co", "Co", "Co", "Co", "Co", "Co", "Co", "Co", "Co", "Co", "Co", "Co", "Co", "Co", "Co", "Au", "Co", "Co", "Co", "Co", "Co", "Co", "Co", "Co", "Co", "Co", "Co", "Co", "Co", "Co", "Co", "Co", "Co", "Co", "Co", "Co", "Co", "Co", "Co", "Co", "Co", "Co", "Co", "Co", "Co", "Co", "Co", "Co", "Co", "Co", "Co", "Co", "Co", "Co", "Co", "Co", "Co", "Co", "Co", "Co", "Co", "Co", "Co", "Co", "Co", "Co", "Co", "Co", "Co"], "cell": [[7.453895, -2.484632, 0.0], [2.484632, 7.453895, 0.0], [0.041411, -0.082821, 18.012229]], "positions": [[7.693016, 1.924412, 14.559343], [2.761561, 1.84792, 14.543353], [2.768334, 4.397973, 14.397309], [5.27248, 1.994258, 14.577632], [7.797289, -0.543969, 14.562768], [8.993468, 3.142116, 16.248219], [4.005966, 3.185132, 16.245562], [6.481121, 0.670981, 16.253218], [1.538322, 0.685731, 16.349469], [1.553426, 3.173819, 16.240085], [2.717745, 6.966153, -0.005296], [7.689365, -0.460622, -0.002548], [7.719603, 1.996217, 0.007141], [2.747964, 2.005903, -0.001258], [2.740978, 4.483933, 0.000718], [1.492809, 0.760208, 1.67181], [1.511312, 3.244499, 1.767723], [8.965203, 3.223017, 1.768074], [3.959643, 3.265782, 1.767428], [6.441451, 0.743263, 1.767764], [2.695462, 1.944655, 3.473213], [2.741343, 4.464176, 3.62892], [2.752813, 7.021012, 3.470739], [7.748824, -0.479442, 3.474544], [7.710669, 1.972883, 3.427198], [2.462355, 6.180834, 12.496053], [6.89607, -0.204861, 12.514148], [6.453527, 3.240254, 12.656947], [8.516575, 1.717491, 12.477279], [3.03571, 2.773866, 12.495493], [6.702231, 1.521237, 10.806011], [1.254679, 2.470556, 10.816927], [8.184069, 3.478939, 10.80216], [2.746873, 4.483205, 10.707983], [7.232681, -1.967308, 10.820996], [8.442875, 1.742319, 9.045025], [2.99196, 2.71596, 9.040311], [2.492553, 6.246909, 9.041819], [6.978616, -0.228603, 9.039456], [6.466443, 3.250831, 9.03956], [2.739508, 4.485949, 7.368589], [4.707288, 2.998103, 7.307544], [6.711329, 1.487309, 7.307606], [1.275643, 2.473286, 7.264495], [8.224679, 3.490515, 7.306676], [6.908039, -0.172554, 5.558919], [6.450387, 3.263365, 5.341097], [8.584742, 1.658927, 5.539366], [3.076215, 2.765459, 5.556962], [2.43567, 6.20523, 5.558947], [2.72519, -0.561047, 14.560604], [7.730256, 4.331127, 14.542239], [5.252538, -0.571035, 14.397213], [2.787248, 6.961604, 14.579218], [5.31478, 4.425174, 14.56134], [4.02722, 0.658914, 16.247651], [6.487436, -1.785209, 16.244963], [3.997716, 5.637036, 16.252668], [6.507343, 3.170374, 16.355144], [6.523824, 5.655751, 16.241124], [5.205305, 1.994811, 0.006105], [5.202346, 4.505548, 0.008681], [2.748115, -0.491189, -0.003936], [7.71426, 4.492748, 0.009887], [5.225685, -0.485023, 0.00085], [6.462394, 3.245033, 1.693775], [6.482827, 5.747448, 1.768419], [3.978644, 0.740998, 1.767756], [6.462237, -1.705802, 1.766539], [3.958922, 5.729809, 1.76675], [7.716876, 4.464411, 3.424275], [5.226449, -0.504212, 3.628455], [5.185233, 2.019139, 3.423268], [5.230053, 4.542616, 3.425537], [2.707541, -0.459509, 3.475277], [4.949197, 1.211483, 12.494769], [4.411477, 4.762109, 12.513129], [1.484401, 0.75554, 12.662528], [3.547327, -0.769112, 12.4783], [8.002706, 5.258243, 12.494708], [4.219674, 6.491384, 10.814369], [6.22611, 4.956219, 10.808984], [3.213669, 0.996482, 10.810454], [5.231594, -0.486161, 10.708003], [4.747154, 3.004061, 10.812821], [3.462768, -0.739422, 9.04291], [7.964397, 5.211158, 9.042428], [4.973871, 1.26702, 9.044213], [4.483295, 4.743875, 9.041477], [1.49732, 0.76615, 9.043903], [5.224082, -0.483421, 7.368938], [7.236599, -1.945578, 7.265269], [4.201726, 6.500647, 7.264588], [6.219244, 5.002574, 7.307244], [3.211198, 0.979931, 7.263462], [4.327673, 4.817095, 5.535153], [1.480393, 0.778975, 5.384724], [3.520104, -0.805547, 5.561453], [8.066672, 5.345518, 5.533936], [4.900292, 1.139841, 5.535959]]}, "relaxed_by_dft_angstrom": {"symbols": ["Co", "Co", "Co", "Co", "Co", "Co", "Co", "Co", "Co", "Co", "Co", "Co", "Co", "Co", "Co", "Co", "Co", "Co", "Co", "Co", "Co", "Co", "Co", "Co", "Co", "Co", "Co", "Co", "Co", "Co", "Co", "Co", "Co", "Co", "Co", "Co", "Co", "Co", "Co", "Co", "Co", "Co", "Co", "Co", "Co", "Co", "Au", "Co", "Co", "Co", "Co", "Co", "Co", "Co", "Co", "Co", "Co", "Co", "Co", "Co", "Co", "Co", "Co", "Co", "Co", "Co", "Co", "Co", "Co", "Co", "Co", "Co", "Co", "Co", "Co", "Co", "Co", "Co", "Co", "Co", "Co", "Co", "Co", "Co", "Co", "Co", "Co", "Co", "Co", "Co", "Co", "Co", "Co", "Co", "Co", "Co", "Co", "Co", "Co", "Co"], "cell": [[7.453895, -2.484632, 0.0], [2.484632, 7.453895, 0.0], [0.041411, -0.082821, 18.012229]], "positions": [[7.651312, 1.919689, 14.561586], [2.785422, 1.845316, 14.550888], [2.762253, 4.426276, 14.39435], [5.261205, 2.012216, 14.576061], [7.81754, -0.555467, 14.567708], [8.990422, 3.148877, 16.25011], [4.004757, 3.191749, 16.244783], [6.477533, 0.676896, 16.254923], [1.534592, 0.689342, 16.34658], [1.552053, 3.179044, 16.239149], [2.711403, 6.976374, -0.002648], [7.698657, -0.454702, -0.002077], [7.710881, 1.986365, 0.007258], [2.753944, 2.014741, -0.000766], [2.730979, 4.494245, 0.002494], [1.490013, 0.765627, 1.676535], [1.516446, 3.249185, 1.766835], [8.963221, 3.232646, 1.765984], [3.958222, 3.270063, 1.766115], [6.440651, 0.748847, 1.766194], [2.734133, 1.933174, 3.476349], [2.736392, 4.489365, 3.630575], [2.728224, 7.052475, 3.480407], [7.778501, -0.473793, 3.478071], [7.670413, 1.988687, 3.409772], [2.431913, 6.150122, 12.496377], [6.907193, -0.180348, 12.507496], [6.472608, 3.218386, 12.660525], [8.525097, 1.699191, 12.48152], [3.039667, 2.798601, 12.491186], [6.704087, 1.515756, 10.802738], [1.260878, 2.468039, 10.817135], [8.185945, 3.471334, 10.798654], [2.747831, 4.478443, 10.70784], [7.233901, -1.970997, 10.820357], [8.444815, 1.729425, 9.044094], [2.9984, 2.719497, 9.045569], [2.485204, 6.240092, 9.04512], [6.9882, -0.234292, 9.04442], [6.467822, 3.235292, 9.040197], [2.740585, 4.479704, 7.367851], [4.716655, 2.996501, 7.297896], [6.709632, 1.486556, 7.29743], [1.272037, 2.468126, 7.266131], [8.220543, 3.478102, 7.297204], [6.91322, -0.168632, 5.568495], [6.467793, 3.240776, 5.35129], [8.570919, 1.650938, 5.541933], [3.061528, 2.792943, 5.565994], [2.423221, 6.169412, 5.566586], [2.684088, -0.564766, 14.56104], [7.75467, 4.327502, 14.551225], [5.246935, -0.543367, 14.394353], [2.776445, 6.979507, 14.57553], [5.335261, 4.413587, 14.567889], [4.022504, 0.664256, 16.248055], [6.48794, -1.777551, 16.242933], [3.992997, 5.644731, 16.252702], [6.503774, 3.17396, 16.354231], [6.521273, 5.662269, 16.240881], [5.19449, 2.00198, 0.006275], [5.208752, 4.515932, 0.006742], [2.736267, -0.496969, -0.00165], [7.724302, 4.504715, 0.008014], [5.215212, -0.474935, 0.00243], [6.459277, 3.250412, 1.675027], [6.47782, 5.75366, 1.765907], [3.973804, 0.740776, 1.767847], [6.461842, -1.692213, 1.767054], [3.949408, 5.737445, 1.768485], [7.720371, 4.457886, 3.409356], [5.220582, -0.480335, 3.630341], [5.196711, 2.042425, 3.413643], [5.254667, 4.511907, 3.413745], [2.658992, -0.47854, 3.479083], [4.919529, 1.180694, 12.495553], [4.42213, 4.785658, 12.50647], [1.50354, 0.733478, 12.666262], [3.556068, -0.788772, 12.482439], [8.00572, 5.283115, 12.490264], [4.221024, 6.483763, 10.811131], [6.231643, 4.951189, 10.80866], [3.217872, 0.988291, 10.807131], [5.23219, -0.490706, 10.70785], [4.750776, 2.999531, 10.811936], [3.467193, -0.74737, 9.046176], [7.975216, 5.212501, 9.043504], [4.96184, 1.262328, 9.042859], [4.495406, 4.742487, 9.042089], [1.498545, 0.750879, 9.038495], [5.225337, -0.48936, 7.367368], [7.238137, -1.959571, 7.266399], [4.212104, 6.492984, 7.265346], [6.228354, 4.989713, 7.297952], [3.213213, 0.97999, 7.265032], [4.362804, 4.823006, 5.547538], [1.494532, 0.75927, 5.385905], [3.536563, -0.809729, 5.564041], [8.055607, 5.343315, 5.543477], [4.881672, 1.134645, 5.544728]]}}], "run_times": ["r²SCAN equation of state in the DFT code (1 atoms): 20 s on 16 vCPUs (Intel Xeon).", "vibrations with the learned potential PET-OMat (108 atoms): 93 s on 16 vCPUs (AMD EPYC).", "search for sites, and vibrations, with the learned potential PET-OMat, 4 runs (88 to 108 atoms): 89 to 300 s each on 16 vCPUs (AMD EPYC, Intel Xeon).", "r²SCAN relaxation, 2 runs (108 atoms): 507 to 2,398 s each on 16 vCPUs (AMD EPYC, Intel Xeon).", "search for the boundary's structure with the learned potential PET-OMat, 3 runs (88 to 100 atoms): 51 to 63 s each on 16 vCPUs (AMD EPYC).", "r²SCAN relaxation, 7 runs (88 to 100 atoms): 666 to 3,184 s each on 60 vCPUs (AMD EPYC, Intel Xeon)."]}